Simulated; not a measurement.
{"series": "O in place of an atom near conductors' faces", "what_changes": "the face and the site", "about": "These values are gathered from the members' own records, and the series may have further members that aren't given here. A pair of members is compared in the methods that have both. The methods disagree on it if two put it in opposite orders, each by more than any stated margin, and it's otherwise too close to tell if one is within that margin. Signs are counted likewise. A percentage is null where the mean size is within the margin. Agreement between methods doesn't show that they're right.", "quantities": [{"quantity": "the formation energy at the inner site, in eV", "methods_and_checks": ["Plane-wave PAW DFT in VASP 6.6.1, with its usual datasets at 450 eV. rev-vdW-DF2 made the structures, from the proposals of the learned potential PET-MAD. RPBE, BEEF-vdW and r²SCAN+rVV10 are single points on those, with all lengths scaled to each one's own lattice. The face is an ideal one, in a small cell with no other defect, and energies are electronic unless they say otherwise. The outer site is that element's outermost, and the inner one the deepest that was calculated on the same sublattice, each with its depth under the face's outermost atoms. B, C, N, O, P, S, the halogens, Ga, As, In and Sb are counted from their hydrides less H2, H from H2, Mn from its free atom, and the rest from their solids. Our check against measurements, mostly quoted ones, had only lone atoms in pure metals, with no halogen and only two on a lattice site. It added the interstitials' zero-point energies. For the deepest H's energy against the enthalpy of solution in the bulk, in 14 cases (H), rev-vdW-DF2 was off by a mean 0.11 eV (24% of their mean size), and by 21% in the changes between them, which met our mark. The first figure is 42% in RPBE, 52% in BEEF-vdW and 23% in r²SCAN+rVV10. For the face's state against the deepest, beside the enthalpy of segregation, in 15 cases (C, S, Si and H), rev-vdW-DF2 was off by a mean 0.29 eV (23% of their mean size), and by 56% in the changes between them, which missed our mark. The first figure is 25% in RPBE, 25% in BEEF-vdW and 30% in r²SCAN+rVV10. Those on a lattice site were off by 0.70 eV (50%) and 0.75 eV (79%), against measurements that we had marked beforehand as weak."], "members": [{"member": "Al at 0.0 and 4.1 Å in CoAl(110)", "note": "At 0.0 Å the guest lies 1.4 Å off the site, beside or over the vacancy, rather than in it. At 4.1 Å the guest lies 1.3 Å off the site, beside or over the vacancy, rather than in it. The state at 0.0 Å isn't the lowest that was found. A structure with the guest over 2.4 Å from the site lies 0.36 eV lower, in rev-vdW-DF2 on the structures' mesh, and such structures weren't sought for themselves.", "rev-vdW-DF2": 4.32, "RPBE": 4.73, "BEEF-vdW": 4.59, "r²SCAN+rVV10": 4.74}, {"member": "Al at 0.0 and 4.2 Å in NiAl(110)", "note": "At 4.2 Å the guest lies 1.3 Å off the site, beside or over the vacancy, rather than in it. The state at 2.1 Å isn't the lowest that was found.", "rev-vdW-DF2": 3.42, "RPBE": 3.81, "BEEF-vdW": 3.61, "r²SCAN+rVV10": 3.76}, {"member": "Al at 0.0 and 4.2 Å in RuAl(110)", "note": "At 0.0 Å the guest lies 2.1 Å off the site, beside or over the vacancy, rather than in it. At 4.2 Å the guest lies 1.4 Å off the site, beside or over the vacancy, rather than in it. The state at 0.0 Å isn't the lowest that was found. A structure with the guest over 2.4 Å from the site lies 0.10 eV lower, in rev-vdW-DF2 on the structures' mesh, and such structures weren't sought for themselves.", "rev-vdW-DF2": 4.54, "RPBE": 4.97, "BEEF-vdW": 4.75, "r²SCAN+rVV10": 4.73}, {"member": "Al at 0.0 and 4.3 Å in RhAl(110)", "note": "At 0.0 Å the guest lies 1.7 Å off the site, beside or over the vacancy, rather than in it. At 4.3 Å the guest lies 1.4 Å off the site, beside or over the vacancy, rather than in it. The state at 0.0 Å isn't the lowest that was found. A structure with the guest over 2.4 Å from the site lies 0.11 eV lower, in rev-vdW-DF2 on the structures' mesh, and such structures weren't sought for themselves. The state at 2.2 Å isn't the lowest that was found. A structure with the guest over 2.4 Å from the site lies 2.27 eV lower, in rev-vdW-DF2 on the structures' mesh, and such structures weren't sought for themselves.", "rev-vdW-DF2": 5.19, "RPBE": 5.5, "BEEF-vdW": 5.23, "r²SCAN+rVV10": 5.53}, {"member": "Al at 0.0 and 4.4 Å in IrAl(110)", "note": "At 0.0 Å the guest lies 1.7 Å off the site, beside or over the vacancy, rather than in it. At 4.4 Å the guest lies 2.4 Å off the site, beside or over the vacancy, rather than in it. The state at 2.2 Å isn't the lowest that was found. A structure with the guest over 2.4 Å from the site lies 2.72 eV lower, in rev-vdW-DF2 on the structures' mesh, and such structures weren't sought for themselves. The state at 4.4 Å has a whole plane of the film shifted sideways by 0.3 Å, so its energy may depend on the slab's size.", "rev-vdW-DF2": 5.65, "RPBE": 6.0, "BEEF-vdW": 5.74, "r²SCAN+rVV10": 6.07}, {"member": "Al at 0.0 and 4.7 Å in Al(111)", "note": "At 0.0 Å the guest lies 1.8 Å off the site, beside or over the vacancy, rather than in it. At 4.7 Å the guest lies 1.9 Å off the site, beside or over the vacancy, rather than in it. The state at 0.0 Å isn't the lowest that was found. A structure with the guest over 2.4 Å from the site lies 0.42 eV lower, in rev-vdW-DF2 on the structures' mesh, and such structures weren't sought for themselves. The state at 2.4 Å isn't the lowest that was found. A structure with the guest over 2.4 Å from the site lies 0.23 eV lower, in rev-vdW-DF2 on the structures' mesh, and such structures weren't sought for themselves.", "BEEF-vdW": -0.4}, {"member": "Al at 0.0 and 4.7 Å in θ-CuAl₂(001)", "note": "At 0.0 Å the guest lies 1.9 Å off the site, beside or over the vacancy, rather than in it. At 4.7 Å the guest lies 1.9 Å off the site, beside or over the vacancy, rather than in it. The state at 0.0 Å isn't the lowest that was found. A structure with the guest over 2.4 Å from the site lies 0.52 eV lower, in rev-vdW-DF2 on the structures' mesh, and such structures weren't sought for themselves. The state at 2.3 Å isn't the lowest that was found. A structure with the guest over 2.4 Å from the site lies 0.29 eV lower, in rev-vdW-DF2 on the structures' mesh, and such structures weren't sought for themselves.", "rev-vdW-DF2": -0.6}, {"member": "Al at 0.0 and 4.9 Å in Al₃Sc(111)", "note": "At 0.0 Å the guest lies 1.5 Å off the site, beside or over the vacancy, rather than in it. At 4.9 Å the guest lies 2.3 Å off the site, beside or over the vacancy, rather than in it. The state at 0.0 Å isn't the lowest that was found. A structure with one of the film's atoms moved by over 1.5 Å lies 0.35 eV lower, in rev-vdW-DF2 on the structures' mesh, and such structures weren't sought for themselves. The state at 2.5 Å isn't the lowest that was found. A structure with the guest over 2.4 Å from the site lies 0.86 eV lower, in rev-vdW-DF2 on the structures' mesh, and such structures weren't sought for themselves.", "RPBE": 0.8}, {"member": "Al at 0.0 and 5.3 Å in Al₃Ta(110)", "note": "At 0.0 Å the guest lies 1.9 Å off the site, beside or over the vacancy, rather than in it. At 5.3 Å the guest lies 2.1 Å off the site, beside or over the vacancy, rather than in it. The state at 1.1 Å isn't the lowest that was found. A structure with one of the film's atoms moved by over 1.5 Å lies 0.50 eV lower, in rev-vdW-DF2 on the structures' mesh, and such structures weren't sought for themselves.", "rev-vdW-DF2": 2.15, "RPBE": 2.69, "BEEF-vdW": 2.55, "r²SCAN+rVV10": 2.57}, {"member": "Al at 0.0 and 5.4 Å in Al₃Ti(110)", "note": "At 0.0 Å the guest lies 2.0 Å off the site, beside or over the vacancy, rather than in it. At 5.4 Å the guest lies 2.1 Å off the site, beside or over the vacancy, rather than in it. The state at 1.1 Å isn't the lowest that was found. A structure with one of the film's atoms moved by over 1.5 Å lies 0.38 eV lower, in rev-vdW-DF2 on the structures' mesh, and such structures weren't sought for themselves.", "rev-vdW-DF2": 1.36, "RPBE": 1.89, "BEEF-vdW": 1.73, "r²SCAN+rVV10": 1.64}, {"member": "Al at 0.0 and 5.5 Å in γ-TiAl(110)", "note": "At 0.0 Å the guest lies 1.4 Å off the site, beside or over the vacancy, rather than in it. At 5.5 Å the guest lies 2.2 Å off the site, beside or over the vacancy, rather than in it."}, {"member": "Al at 0.0 and 5.7 Å in NiAl(100)", "note": "At 0.0 Å the guest lies 1.4 Å off the site, beside or over the vacancy, rather than in it. At 5.7 Å the guest lies 1.3 Å off the site, beside or over the vacancy, rather than in it. The clean slab may be a magnet, as its test with spin gave no usable energy. The state at 0.0 Å isn't the lowest that was found. A structure with the guest over 2.4 Å from the site lies 1.95 eV lower, in rev-vdW-DF2 on the structures' mesh, and such structures weren't sought for themselves. The state at 2.9 Å may be a magnet, as its test with spin gave no usable energy. The state at 2.9 Å isn't the lowest that was found. A structure with one of the film's atoms moved by over 1.5 Å lies 0.89 eV lower, in rev-vdW-DF2 on the structures' mesh, and such structures weren't sought for themselves.", "rev-vdW-DF2": 3.58, "RPBE": 3.99, "BEEF-vdW": 3.78, "r²SCAN+rVV10": 3.93}, {"member": "Al at 0.0 and 5.8 Å in RuAl(100)", "note": "At 0.0 Å the guest lies 1.5 Å off the site, beside or over the vacancy, rather than in it. At 5.8 Å the guest lies 1.4 Å off the site, beside or over the vacancy, rather than in it. The state at 0.0 Å isn't the lowest that was found. A structure with the guest over 2.4 Å from the site lies 0.90 eV lower, in rev-vdW-DF2 on the structures' mesh, and such structures weren't sought for themselves.", "rev-vdW-DF2": 4.73, "RPBE": 5.17, "BEEF-vdW": 4.95, "r²SCAN+rVV10": 4.98}, {"member": "Co at 0.0 and 3.8 Å in CoSi₂(110)", "note": "At 0.0 Å the guest lies 1.6 Å off the site, beside or over the vacancy, rather than in it. At 3.8 Å the guest lies 1.1 Å off the site, beside or over the vacancy, rather than in it. The state at 1.9 Å isn't the lowest that was found. A structure with the guest over 2.4 Å from the site lies 1.31 eV lower, in rev-vdW-DF2 on the structures' mesh, and such structures weren't sought for themselves.", "rev-vdW-DF2": 1.79, "RPBE": 2.24, "BEEF-vdW": 1.92, "r²SCAN+rVV10": 1.8}, {"member": "Co at 0.0 and 4.0 Å in Co(0001)", "note": "At 0.0 Å the guest lies 1.3 Å off the site, beside or over the vacancy, rather than in it. At 4.0 Å the guest lies 0.8 Å off the site, beside or over the vacancy, rather than in it. The state at 0.0 Å isn't the lowest that was found. A structure with the guest over 2.4 Å from the site lies 0.41 eV lower, in rev-vdW-DF2 on the structures' mesh, and such structures weren't sought for themselves. The state at 1.9 Å isn't the lowest that was found. A structure with the guest over 2.4 Å from the site lies 1.59 eV lower, in rev-vdW-DF2 on the structures' mesh, and such structures weren't sought for themselves.", "rev-vdW-DF2": 3.04, "RPBE": 3.37, "BEEF-vdW": 3.15, "r²SCAN+rVV10": 2.95}, {"member": "Co at 0.1 and 4.3 Å in CoSi(100)", "note": "At 0.1 Å the guest lies 1.8 Å off the site, beside or over the vacancy, rather than in it. At 4.3 Å the guest lies 1.1 Å off the site, beside or over the vacancy, rather than in it. The clean slab may be a magnet, as its test with spin gave no usable energy. The state at 3.0 Å may be a magnet, as its test with spin gave no usable energy.", "rev-vdW-DF2": 2.92, "RPBE": 3.43, "BEEF-vdW": 3.25, "r²SCAN+rVV10": 3.0}, {"member": "Co at 0.2 and 4.1 Å in CoAl(110)", "note": "At 0.2 Å the guest lies 1.5 Å off the site, beside or over the vacancy, rather than in it. At 4.1 Å the guest lies 1.2 Å off the site, beside or over the vacancy, rather than in it. The state at 0.2 Å isn't the lowest that was found. A structure with the guest over 2.4 Å from the site lies 0.31 eV lower, in rev-vdW-DF2 on the structures' mesh, and such structures weren't sought for themselves. The state at 2.1 Å isn't the lowest that was found. A structure with the guest over 2.4 Å from the site lies 1.26 eV lower, in rev-vdW-DF2 on the structures' mesh, and such structures weren't sought for themselves.", "rev-vdW-DF2": 1.6, "RPBE": 2.17, "BEEF-vdW": 1.97, "r²SCAN+rVV10": 1.81}, {"member": "Co at 0.7 and 3.8 Å in CoSi₂(111)", "note": "At 0.7 Å the guest lies 1.7 Å off the site, beside or over the vacancy, rather than in it. At 3.8 Å the guest lies 1.1 Å off the site, beside or over the vacancy, rather than in it.", "rev-vdW-DF2": 1.95, "RPBE": 2.4, "BEEF-vdW": 2.13, "r²SCAN+rVV10": 1.95}, {"member": "Cu at 0.0 and 3.7 Å in Cu(110)", "note": "At 0.0 Å the guest lies 1.9 Å off the site, beside or over the vacancy, rather than in it. At 3.7 Å the guest lies 1.0 Å off the site, beside or over the vacancy, rather than in it. The state at 0.0 Å isn't the lowest that was found. A structure with the guest over 2.4 Å from the site lies 0.32 eV lower, in rev-vdW-DF2 on the structures' mesh, and such structures weren't sought for themselves. The state at 1.2 Å isn't the lowest that was found. A structure with one of the film's atoms moved by over 1.5 Å lies 0.15 eV lower, in rev-vdW-DF2 on the structures' mesh, and such structures weren't sought for themselves.", "rev-vdW-DF2": 2.51, "RPBE": 2.88, "BEEF-vdW": 2.54, "r²SCAN+rVV10": 2.6}, {"member": "Cu at 0.0 and 4.1 Å in Cu(111)", "note": "At 0.0 Å the guest lies 1.0 Å off the site, beside or over the vacancy, rather than in it. At 4.1 Å the guest lies 0.9 Å off the site, beside or over the vacancy, rather than in it.", "rev-vdW-DF2": 2.54, "RPBE": 2.89, "BEEF-vdW": 2.54, "r²SCAN+rVV10": 2.67}, {"member": "Cu at 0.0 and 5.4 Å in Cu(100)", "note": "At 0.0 Å the guest lies 2.2 Å off the site, beside or over the vacancy, rather than in it. At 5.4 Å the guest lies 0.9 Å off the site, beside or over the vacancy, rather than in it. The state at 1.8 Å isn't the lowest that was found. A structure with the guest over 2.4 Å from the site lies 1.61 eV lower, in rev-vdW-DF2 on the structures' mesh, and such structures weren't sought for themselves.", "rev-vdW-DF2": 2.55, "RPBE": 2.9, "BEEF-vdW": 2.57, "r²SCAN+rVV10": 2.67}, {"member": "Cu at 1.0 and 3.5 Å in θ-CuAl₂(001)", "note": "At 1.0 Å the guest lies 1.7 Å off the site, beside or over the vacancy, rather than in it. At 3.5 Å the guest lies 1.6 Å off the site, beside or over the vacancy, rather than in it. The state at 3.5 Å isn't the lowest that was found. A structure with the guest over 2.4 Å from the site lies 0.74 eV lower, in rev-vdW-DF2 on the structures' mesh, and such structures weren't sought for themselves."}, {"member": "Ir at 0.0 and 3.8 Å in Ir(100)", "note": "At 0.0 Å the guest lies 2.4 Å off the site, beside or over the vacancy, rather than in it. At 3.8 Å the guest lies 1.1 Å off the site, beside or over the vacancy, rather than in it. The state at 0.0 Å isn't the lowest that was found. A structure with the guest over 2.4 Å from the site lies 0.04 eV lower, in rev-vdW-DF2 on the structures' mesh, and such structures weren't sought for themselves. The state at 1.8 Å isn't the lowest that was found. A structure with the guest over 2.4 Å from the site lies 2.25 eV lower, in rev-vdW-DF2 on the structures' mesh, and such structures weren't sought for themselves.", "rev-vdW-DF2": 4.35, "RPBE": 4.58, "BEEF-vdW": 4.4, "r²SCAN+rVV10": 4.41}, {"member": "Ir at 0.0 and 4.4 Å in Ir(111)", "note": "At 0.0 Å the guest lies 2.0 Å off the site, beside or over the vacancy, rather than in it. At 4.4 Å the guest lies 1.1 Å off the site, beside or over the vacancy, rather than in it.", "rev-vdW-DF2": 4.18, "RPBE": 4.43, "BEEF-vdW": 4.24, "r²SCAN+rVV10": 4.23}, {"member": "Ir at 0.0 and 4.6 Å in Ir(211)", "note": "At 0.0 Å the guest lies 2.2 Å off the site, beside or over the vacancy, rather than in it. At 4.6 Å the guest lies 1.0 Å off the site, beside or over the vacancy, rather than in it. The state at 0.7 Å isn't the lowest that was found. A structure with the guest over 2.4 Å from the site lies 1.15 eV lower, in rev-vdW-DF2 on the structures' mesh, and such structures weren't sought for themselves. The state at 2.2 Å isn't the lowest that was found. A structure with the guest over 2.4 Å from the site lies 2.44 eV lower, in rev-vdW-DF2 on the structures' mesh, and such structures weren't sought for themselves.", "rev-vdW-DF2": 4.15, "RPBE": 4.4, "BEEF-vdW": 4.2, "r²SCAN+rVV10": 4.19}, {"member": "Ir at 0.3 and 4.4 Å in IrAl(110)", "note": "At 0.3 Å the guest lies 2.3 Å off the site, beside or over the vacancy, rather than in it. At 4.4 Å the guest lies 1.2 Å off the site, beside or over the vacancy, rather than in it. The state at 0.3 Å isn't the lowest that was found. A structure with the guest over 2.4 Å from the site lies 0.91 eV lower, in rev-vdW-DF2 on the structures' mesh, and such structures weren't sought for themselves. The state at 2.3 Å isn't the lowest that was found. A structure with the guest over 2.4 Å from the site lies 1.02 eV lower, in rev-vdW-DF2 on the structures' mesh, and such structures weren't sought for themselves.", "rev-vdW-DF2": 2.23, "RPBE": 2.78, "BEEF-vdW": 2.57, "r²SCAN+rVV10": 2.57}, {"member": "Ir at 0.6 and 3.5 Å in IrSi(011)", "note": "At 0.6 Å the guest lies 1.6 Å off the site, beside or over the vacancy, rather than in it. At 3.5 Å the guest lies 1.2 Å off the site, beside or over the vacancy, rather than in it.", "rev-vdW-DF2": 1.79, "RPBE": 2.3, "BEEF-vdW": 2.1, "r²SCAN+rVV10": 1.96}, {"member": "Mo at 0.1 and 4.6 Å in tetragonal MoSi₂(110)", "note": "At 4.6 Å the guest lies 1.3 Å off the site, beside or over the vacancy, rather than in it.", "rev-vdW-DF2": 3.71, "RPBE": 4.27, "BEEF-vdW": 4.16, "r²SCAN+rVV10": 4.14}, {"member": "Mo at 0.6 and 4.1 Å in Mo₃Si(110)", "note": "At 0.6 Å the guest lies 1.5 Å off the site, beside or over the vacancy, rather than in it. At 4.1 Å the guest lies 1.3 Å off the site, beside or over the vacancy, rather than in it. The state at 0.6 Å isn't the lowest that was found. A structure with the guest over 2.4 Å from the site lies 0.88 eV lower, in rev-vdW-DF2 on the structures' mesh, and such structures weren't sought for themselves. The state at 1.5 Å isn't the lowest that was found. A structure with the guest over 2.4 Å from the site lies 0.28 eV lower, in rev-vdW-DF2 on the structures' mesh, and such structures weren't sought for themselves.", "rev-vdW-DF2": 2.7, "RPBE": 3.19, "BEEF-vdW": 3.0, "r²SCAN+rVV10": 2.95}, {"member": "Mo at 1.1 and 5.0 Å in tetragonal MoSi₂(112)", "note": "At 1.1 Å the guest lies 1.3 Å off the site, beside or over the vacancy, rather than in it. At 5.0 Å the guest lies 1.2 Å off the site, beside or over the vacancy, rather than in it. The state at 1.1 Å isn't the lowest that was found. A structure with the guest over 2.4 Å from the site lies 1.14 eV lower, in rev-vdW-DF2 on the structures' mesh, and such structures weren't sought for themselves.", "rev-vdW-DF2": 3.63, "RPBE": 4.18, "BEEF-vdW": 4.07, "r²SCAN+rVV10": 4.04}, {"member": "Mo at 1.2 and 4.6 Å in hexagonal MoSi₂(10-11)", "note": "At 1.2 Å the guest lies 2.0 Å off the site, beside or over the vacancy, rather than in it. At 4.6 Å the guest lies 1.3 Å off the site, beside or over the vacancy, rather than in it. The state at 1.7 Å isn't the lowest that was found. A structure with the guest over 2.4 Å from the site lies 0.47 eV lower, in rev-vdW-DF2 on the structures' mesh, and such structures weren't sought for themselves. The state at 2.4 Å isn't the lowest that was found. A structure with the guest over 2.4 Å from the site lies 1.09 eV lower, in rev-vdW-DF2 on the structures' mesh, and such structures weren't sought for themselves.", "rev-vdW-DF2": 3.02, "RPBE": 3.58, "BEEF-vdW": 3.45, "r²SCAN+rVV10": 3.35}, {"member": "N at 0.0 and 4.3 Å in TiN(100)", "note": "The state at 2.1 Å may be a magnet, as its test with spin gave no usable energy. The state at 4.3 Å may be a magnet, as its test with spin gave no usable energy.", "rev-vdW-DF2": -0.05, "RPBE": -0.06, "r²SCAN+rVV10": -0.08}, {"member": "N at 0.0 and 4.8 Å in ε-TaN(10-11)", "note": "The state at 2.4 Å isn't the lowest that was found. A structure with the guest over 2.4 Å from the site lies 0.10 eV lower, in rev-vdW-DF2 on the structures' mesh, and such structures weren't sought for themselves."}, {"member": "Nb at 0.0 and 4.6 Å in Nb(110)", "note": "At 0.0 Å the guest lies 1.7 Å off the site, beside or over the vacancy, rather than in it. At 4.6 Å the guest lies 1.5 Å off the site, beside or over the vacancy, rather than in it. The state at 0.0 Å isn't the lowest that was found. A structure with the guest over 2.4 Å from the site lies 0.43 eV lower, in rev-vdW-DF2 on the structures' mesh, and such structures weren't sought for themselves. The state at 2.2 Å isn't the lowest that was found. A structure with one of the film's atoms moved by over 1.5 Å lies 0.28 eV lower, in rev-vdW-DF2 on the structures' mesh, and such structures weren't sought for themselves."}, {"member": "Nb at 0.7 and 4.1 Å in NbSi₂(10-12)", "note": "At 0.7 Å the guest lies 1.4 Å off the site, beside or over the vacancy, rather than in it. At 4.1 Å the guest lies 1.6 Å off the site, beside or over the vacancy, rather than in it. The state at 0.7 Å has one of the film's atoms 1.2 Å off its site, so its energy includes that rearrangement. The state at 0.7 Å isn't the lowest that was found. A structure with the guest over 2.4 Å from the site lies 0.43 eV lower, in rev-vdW-DF2 on the structures' mesh, and such structures weren't sought for themselves.", "rev-vdW-DF2": 4.01, "RPBE": 4.5, "BEEF-vdW": 4.39, "r²SCAN+rVV10": 4.36}, {"member": "Ni at 0.0 and 4.0 Å in Ni(111)", "note": "At 0.0 Å the guest lies 1.3 Å off the site, beside or over the vacancy, rather than in it. At 4.0 Å the guest lies 0.8 Å off the site, beside or over the vacancy, rather than in it. The state at 0.0 Å isn't the lowest that was found. A structure with the guest over 2.4 Å from the site lies 0.52 eV lower, in rev-vdW-DF2 on the structures' mesh, and such structures weren't sought for themselves. The state at 2.0 Å isn't the lowest that was found. A structure with the guest over 2.4 Å from the site lies 1.49 eV lower, in rev-vdW-DF2 on the structures' mesh, and such structures weren't sought for themselves.", "rev-vdW-DF2": 3.0, "RPBE": 3.35, "BEEF-vdW": 3.09, "r²SCAN+rVV10": 3.01}, {"member": "Ni at 0.0 and 4.4 Å in δ-Ni₂Si(100)", "note": "At 0.0 Å the guest lies 2.1 Å off the site, beside or over the vacancy, rather than in it. At 4.4 Å the guest lies 1.5 Å off the site, beside or over the vacancy, rather than in it. The clean slab may be a magnet, as its test with spin gave no usable energy.", "rev-vdW-DF2": 2.46, "RPBE": 2.9, "BEEF-vdW": 2.71, "r²SCAN+rVV10": 2.61}, {"member": "Ni at 0.0 and 5.2 Å in Ni(100)", "note": "At 0.0 Å the guest lies 2.2 Å off the site, beside or over the vacancy, rather than in it. At 5.2 Å the guest lies 0.9 Å off the site, beside or over the vacancy, rather than in it.", "rev-vdW-DF2": 2.95, "RPBE": 3.3, "BEEF-vdW": 3.03, "r²SCAN+rVV10": 2.99}, {"member": "Ni at 0.1 and 5.0 Å in NiSi(010)", "note": "At 5.0 Å the guest lies 1.1 Å off the site, beside or over the vacancy, rather than in it.", "rev-vdW-DF2": 2.17, "RPBE": 2.68, "BEEF-vdW": 2.42, "r²SCAN+rVV10": 2.35}, {"member": "Ni at 0.2 and 4.2 Å in NiAl(110)", "note": "At 0.2 Å the guest lies 1.3 Å off the site, beside or over the vacancy, rather than in it. At 4.2 Å the guest lies 1.2 Å off the site, beside or over the vacancy, rather than in it. The state at 0.2 Å isn't the lowest that was found. A structure with the guest over 2.4 Å from the site lies 0.42 eV lower, in rev-vdW-DF2 on the structures' mesh, and such structures weren't sought for themselves. The state at 2.1 Å isn't the lowest that was found. A structure with the guest over 2.4 Å from the site lies 0.80 eV lower, in rev-vdW-DF2 on the structures' mesh, and such structures weren't sought for themselves.", "rev-vdW-DF2": 1.08, "RPBE": 1.7, "BEEF-vdW": 1.48, "r²SCAN+rVV10": 1.25}, {"member": "Ni at 0.3 and 4.0 Å in NiSi(111)", "note": "At 0.3 Å the guest lies 1.8 Å off the site, beside or over the vacancy, rather than in it. At 4.0 Å the guest lies 1.1 Å off the site, beside or over the vacancy, rather than in it. The state at 1.7 Å isn't the lowest that was found. A structure with the guest over 2.4 Å from the site lies 0.51 eV lower, in rev-vdW-DF2 on the structures' mesh, and such structures weren't sought for themselves. The state at 4.0 Å has a whole plane of the film shifted sideways by 0.3 Å, so its energy may depend on the slab's size.", "rev-vdW-DF2": 1.95, "RPBE": 2.46, "BEEF-vdW": 2.16, "r²SCAN+rVV10": 2.13}, {"member": "Ni at 0.7 and 3.8 Å in NiSi₂(111)", "note": "At 0.7 Å the guest lies 1.7 Å off the site, beside or over the vacancy, rather than in it. At 3.8 Å the guest lies 1.3 Å off the site, beside or over the vacancy, rather than in it.", "rev-vdW-DF2": 2.11, "RPBE": 2.6, "BEEF-vdW": 2.23, "r²SCAN+rVV10": 2.6}, {"member": "Ni at 1.4 and 4.3 Å in NiAl(100)", "note": "At 1.4 Å the guest lies 2.1 Å off the site, beside or over the vacancy, rather than in it. At 4.3 Å the guest lies 1.4 Å off the site, beside or over the vacancy, rather than in it. The clean slab may be a magnet, as its test with spin gave no usable energy."}, {"member": "Pd at 0.0 and 3.9 Å in Pd(100)", "note": "At 0.0 Å the guest lies 2.4 Å off the site, beside or over the vacancy, rather than in it. At 3.9 Å the guest lies 1.1 Å off the site, beside or over the vacancy, rather than in it. The state at 1.9 Å isn't the lowest that was found. A structure with the guest over 2.4 Å from the site lies 1.58 eV lower, in rev-vdW-DF2 on the structures' mesh, and such structures weren't sought for themselves.", "rev-vdW-DF2": 3.32, "RPBE": 3.5, "BEEF-vdW": 3.29, "r²SCAN+rVV10": 3.31}, {"member": "Pd at 0.0 and 4.5 Å in Pd(111)", "note": "At 0.0 Å the guest lies 2.0 Å off the site, beside or over the vacancy, rather than in it. At 4.5 Å the guest lies 1.1 Å off the site, beside or over the vacancy, rather than in it. The state at 0.0 Å isn't the lowest that was found. A structure with the guest over 2.4 Å from the site lies 0.42 eV lower, in rev-vdW-DF2 on the structures' mesh, and such structures weren't sought for themselves.", "rev-vdW-DF2": 3.35, "RPBE": 3.52, "BEEF-vdW": 3.31, "r²SCAN+rVV10": 3.33}, {"member": "Pt at 0.0 and 4.6 Å in Pt(111)", "note": "At 0.0 Å the guest lies 2.1 Å off the site, beside or over the vacancy, rather than in it. At 4.6 Å the guest lies 1.3 Å off the site, beside or over the vacancy, rather than in it. The state at 0.0 Å isn't the lowest that was found. A structure with the guest over 2.4 Å from the site lies 0.12 eV lower, in rev-vdW-DF2 on the structures' mesh, and such structures weren't sought for themselves. The state at 2.3 Å isn't the lowest that was found.", "rev-vdW-DF2": 3.47, "RPBE": 3.6, "BEEF-vdW": 3.45, "r²SCAN+rVV10": 3.35}, {"member": "Pt at 1.0 and 4.0 Å in PtSi(011)", "note": "At 1.0 Å the guest lies 1.7 Å off the site, beside or over the vacancy, rather than in it. At 4.0 Å the guest lies 1.1 Å off the site, beside or over the vacancy, rather than in it.", "rev-vdW-DF2": 1.09, "RPBE": 1.63, "BEEF-vdW": 1.32, "r²SCAN+rVV10": 1.18}, {"member": "Rh at 0.0 and 3.7 Å in Rh(100)", "note": "At 0.0 Å the guest lies 2.3 Å off the site, beside or over the vacancy, rather than in it. At 3.7 Å the guest lies 1.0 Å off the site, beside or over the vacancy, rather than in it. The state at 1.8 Å isn't the lowest that was found. A structure with the guest over 2.4 Å from the site lies 2.09 eV lower, in rev-vdW-DF2 on the structures' mesh, and such structures weren't sought for themselves.", "rev-vdW-DF2": 3.72, "RPBE": 3.96, "BEEF-vdW": 3.72, "r²SCAN+rVV10": 3.78}, {"member": "Rh at 0.0 and 4.3 Å in Rh(111)", "note": "At 0.0 Å the guest lies 2.0 Å off the site, beside or over the vacancy, rather than in it. At 4.3 Å the guest lies 1.0 Å off the site, beside or over the vacancy, rather than in it.", "rev-vdW-DF2": 3.68, "RPBE": 3.93, "BEEF-vdW": 3.67, "r²SCAN+rVV10": 3.73}, {"member": "Rh at 0.0 and 4.5 Å in Rh(211)", "note": "At 0.0 Å the guest lies 2.1 Å off the site, beside or over the vacancy, rather than in it. At 4.5 Å the guest lies 1.0 Å off the site, beside or over the vacancy, rather than in it. The state at 0.7 Å isn't the lowest that was found. A structure with the guest over 2.4 Å from the site lies 0.67 eV lower, in rev-vdW-DF2 on the structures' mesh, and such structures weren't sought for themselves. The state at 2.2 Å isn't the lowest that was found. A structure with the guest over 2.4 Å from the site lies 1.79 eV lower, in rev-vdW-DF2 on the structures' mesh, and such structures weren't sought for themselves.", "rev-vdW-DF2": 3.61, "RPBE": 3.87, "BEEF-vdW": 3.61, "r²SCAN+rVV10": 3.63}, {"member": "Rh at 0.0 and 5.2 Å in Rh(110)", "note": "At 0.0 Å the guest lies 1.8 Å off the site, beside or over the vacancy, rather than in it. At 5.2 Å the guest lies 0.9 Å off the site, beside or over the vacancy, rather than in it. The state at 1.2 Å isn't the lowest that was found. A structure with the guest over 2.4 Å from the site lies 0.05 eV lower, in rev-vdW-DF2 on the structures' mesh, and such structures weren't sought for themselves.", "rev-vdW-DF2": 3.48, "RPBE": 3.74, "BEEF-vdW": 3.48, "r²SCAN+rVV10": 3.5}, {"member": "Rh at 0.2 and 4.3 Å in RhAl(110)", "note": "At 0.2 Å the guest lies 1.2 Å off the site, beside or over the vacancy, rather than in it. At 4.3 Å the guest lies 1.1 Å off the site, beside or over the vacancy, rather than in it. The state at 0.2 Å isn't the lowest that was found. A structure with the guest over 2.4 Å from the site lies 0.89 eV lower, in rev-vdW-DF2 on the structures' mesh, and such structures weren't sought for themselves. The state at 2.3 Å isn't the lowest that was found. A structure with the guest over 2.4 Å from the site lies 1.17 eV lower, in rev-vdW-DF2 on the structures' mesh, and such structures weren't sought for themselves. The state at 4.3 Å may be a magnet, as its test with spin gave no usable energy.", "rev-vdW-DF2": 2.69, "RPBE": 3.23, "BEEF-vdW": 3.01, "r²SCAN+rVV10": 3.05}, {"member": "Rh at 0.5 and 3.3 Å in MnP-type RhSi(011)", "note": "At 0.5 Å the guest lies 1.6 Å off the site, beside or over the vacancy, rather than in it. At 3.3 Å the guest lies 1.1 Å off the site, beside or over the vacancy, rather than in it.", "rev-vdW-DF2": 2.4, "RPBE": 2.94, "BEEF-vdW": 2.65, "r²SCAN+rVV10": 2.65}, {"member": "Ru at 0.0 and 3.9 Å in Ru(10-15)", "note": "At 0.0 Å the guest lies 2.1 Å off the site, beside or over the vacancy, rather than in it. At 3.9 Å the guest lies 1.0 Å off the site, beside or over the vacancy, rather than in it. The state at 0.8 Å isn't the lowest that was found. A structure with the guest over 2.4 Å from the site lies 0.78 eV lower, in rev-vdW-DF2 on the structures' mesh, and such structures weren't sought for themselves. The state at 2.3 Å isn't the lowest that was found. A structure with the guest over 2.4 Å from the site lies 1.97 eV lower, in rev-vdW-DF2 on the structures' mesh, and such structures weren't sought for themselves.", "rev-vdW-DF2": 3.61, "RPBE": 3.93, "BEEF-vdW": 3.71, "r²SCAN+rVV10": 3.7}, {"member": "Ru at 0.0 and 4.2 Å in Ru(0001)", "note": "At 0.0 Å the guest lies 2.1 Å off the site, beside or over the vacancy, rather than in it. At 4.2 Å the guest lies 1.0 Å off the site, beside or over the vacancy, rather than in it.", "rev-vdW-DF2": 3.78, "RPBE": 4.06, "BEEF-vdW": 3.85, "r²SCAN+rVV10": 3.85}, {"member": "Ru at 0.0 and 4.2 Å in RuAl(110)", "note": "At 0.0 Å the guest lies 1.5 Å off the site, beside or over the vacancy, rather than in it. At 4.2 Å the guest lies 1.1 Å off the site, beside or over the vacancy, rather than in it. The state at 0.0 Å isn't the lowest that was found. A structure with the guest over 2.4 Å from the site lies 0.28 eV lower, in rev-vdW-DF2 on the structures' mesh, and such structures weren't sought for themselves.", "rev-vdW-DF2": 2.32, "RPBE": 2.86, "BEEF-vdW": 2.66, "r²SCAN+rVV10": 2.64}, {"member": "Ru at 0.0 and 4.4 Å in Ru(10-11)", "note": "At 0.0 Å the guest lies 2.2 Å off the site, beside or over the vacancy, rather than in it. At 4.4 Å the guest lies 1.0 Å off the site, beside or over the vacancy, rather than in it. The state at 0.3 Å isn't the lowest that was found. A structure with the guest over 2.4 Å from the site lies 0.07 eV lower, in rev-vdW-DF2 on the structures' mesh, and such structures weren't sought for themselves. The state at 2.3 Å isn't the lowest that was found. A structure with the guest over 2.4 Å from the site lies 1.59 eV lower, in rev-vdW-DF2 on the structures' mesh, and such structures weren't sought for themselves.", "rev-vdW-DF2": 3.78, "RPBE": 4.07, "BEEF-vdW": 3.86, "r²SCAN+rVV10": 3.87}, {"member": "Ru at 0.0 and 4.6 Å in Ru(10-10)", "note": "At 0.0 Å the guest lies 2.1 Å off the site, beside or over the vacancy, rather than in it. At 4.6 Å the guest lies 1.0 Å off the site, beside or over the vacancy, rather than in it. The state at 0.0 Å isn't the lowest that was found. A structure with the guest over 2.4 Å from the site lies 0.15 eV lower, in rev-vdW-DF2 on the structures' mesh, and such structures weren't sought for themselves. The state at 0.7 Å isn't the lowest that was found. A structure with the guest over 2.4 Å from the site lies 0.14 eV lower, in rev-vdW-DF2 on the structures' mesh, and such structures weren't sought for themselves.", "rev-vdW-DF2": 3.71, "RPBE": 4.0, "BEEF-vdW": 3.8, "r²SCAN+rVV10": 3.8}, {"member": "Ru at 0.2 and 4.2 Å in CsCl-type RuSi(110)", "note": "At 0.2 Å the guest lies 2.1 Å off the site, beside or over the vacancy, rather than in it. At 4.2 Å the guest lies 1.1 Å off the site, beside or over the vacancy, rather than in it. The state at 2.2 Å isn't the lowest that was found.", "rev-vdW-DF2": 3.48, "RPBE": 4.04, "BEEF-vdW": 3.89, "r²SCAN+rVV10": 3.96}, {"member": "Ru at 1.3 and 4.3 Å in RuAl(100)", "note": "At 1.3 Å the guest lies 2.0 Å off the site, beside or over the vacancy, rather than in it. At 4.3 Å the guest lies 1.1 Å off the site, beside or over the vacancy, rather than in it.", "rev-vdW-DF2": 2.06, "RPBE": 2.6, "BEEF-vdW": 2.39, "r²SCAN+rVV10": 2.33}, {"member": "Sc at 0.0 and 4.8 Å in ScSi(010)", "note": "At 0.0 Å the guest lies 1.8 Å off the site, beside or over the vacancy, rather than in it. At 4.8 Å the guest lies 2.2 Å off the site, beside or over the vacancy, rather than in it. The state at 0.0 Å may be a magnet, as its test with spin gave no usable energy. The state at 0.0 Å isn't the lowest that was found. A structure with the guest over 2.4 Å from the site lies 0.86 eV lower, in rev-vdW-DF2 on the structures' mesh, and such structures weren't sought for themselves.", "rev-vdW-DF2": 2.2, "RPBE": 2.53, "BEEF-vdW": 2.37, "r²SCAN+rVV10": 2.32}, {"member": "Sc at 0.2 and 4.9 Å in Al₃Sc(111)", "note": "At 0.2 Å the guest lies 1.9 Å off the site, beside or over the vacancy, rather than in it. At 4.9 Å the guest lies 1.8 Å off the site, beside or over the vacancy, rather than in it. The state at 0.2 Å isn't the lowest that was found. A structure with one of the film's atoms moved by over 1.5 Å lies 0.11 eV lower, in rev-vdW-DF2 on the structures' mesh, and such structures weren't sought for themselves. The state at 2.6 Å isn't the lowest that was found. A structure with the guest over 2.4 Å from the site lies 0.12 eV lower, in rev-vdW-DF2 on the structures' mesh, and such structures weren't sought for themselves.", "rev-vdW-DF2": 1.68, "RPBE": 2.06, "BEEF-vdW": 1.92, "r²SCAN+rVV10": 1.93}, {"member": "Si at 0.0 and 3.2 Å in Mo₃Si(110)", "note": "At 0.0 Å the guest lies 0.8 Å off the site, beside or over the vacancy, rather than in it. At 3.2 Å the guest lies 1.1 Å off the site, beside or over the vacancy, rather than in it.", "rev-vdW-DF2": 3.78, "RPBE": 4.32, "BEEF-vdW": 4.14, "r²SCAN+rVV10": 4.12}, {"member": "Si at 0.0 and 3.8 Å in CoSi₂(110)", "note": "At 0.0 Å the guest lies 1.0 Å off the site, beside or over the vacancy, rather than in it. At 3.8 Å the guest lies 1.1 Å off the site, beside or over the vacancy, rather than in it. The state at 0.0 Å isn't the lowest that was found. A structure with the guest over 2.4 Å from the site lies 0.51 eV lower, in rev-vdW-DF2 on the structures' mesh, and such structures weren't sought for themselves. The state at 1.9 Å isn't the lowest that was found. A structure with the guest over 2.4 Å from the site lies 0.16 eV lower, in rev-vdW-DF2 on the structures' mesh, and such structures weren't sought for themselves.", "rev-vdW-DF2": 2.76, "RPBE": 3.07, "BEEF-vdW": 2.82, "r²SCAN+rVV10": 3.13}, {"member": "Si at 0.0 and 4.1 Å in NbSi₂(10-12)", "note": "At 0.0 Å the guest lies 1.7 Å off the site, beside or over the vacancy, rather than in it. At 4.1 Å the guest lies 1.2 Å off the site, beside or over the vacancy, rather than in it. The state at 1.9 Å isn't the lowest that was found. A structure with one of the film's atoms moved by over 1.5 Å lies 0.36 eV lower, in rev-vdW-DF2 on the structures' mesh, and such structures weren't sought for themselves.", "rev-vdW-DF2": 2.59, "RPBE": 3.04, "BEEF-vdW": 2.86, "r²SCAN+rVV10": 2.66}, {"member": "Si at 0.0 and 4.2 Å in CsCl-type RuSi(110)", "note": "At 0.0 Å the guest lies 1.7 Å off the site, beside or over the vacancy, rather than in it. At 4.2 Å the guest lies 1.6 Å off the site, beside or over the vacancy, rather than in it. The state at 0.0 Å isn't the lowest that was found. A structure with the guest over 2.4 Å from the site lies 0.23 eV lower, in rev-vdW-DF2 on the structures' mesh, and such structures weren't sought for themselves. The state at 2.1 Å isn't the lowest that was found. A structure with the guest over 2.4 Å from the site lies 2.30 eV lower, in rev-vdW-DF2 on the structures' mesh, and such structures weren't sought for themselves.", "rev-vdW-DF2": 3.45, "RPBE": 3.85, "BEEF-vdW": 3.62, "r²SCAN+rVV10": 3.55}, {"member": "Si at 0.0 and 4.2 Å in MnP-type RhSi(011)", "note": "At 0.0 Å the guest lies 0.9 Å off the site, beside or over the vacancy, rather than in it. At 4.2 Å the guest lies 1.0 Å off the site, beside or over the vacancy, rather than in it.", "rev-vdW-DF2": 3.87, "RPBE": 4.1, "BEEF-vdW": 3.72, "r²SCAN+rVV10": 3.94}, {"member": "Si at 0.0 and 4.2 Å in TaSi₂(10-12)", "note": "At 0.0 Å the guest lies 1.7 Å off the site, beside or over the vacancy, rather than in it. At 4.2 Å the guest lies 1.3 Å off the site, beside or over the vacancy, rather than in it.", "rev-vdW-DF2": 2.59, "RPBE": 3.04, "BEEF-vdW": 2.89, "r²SCAN+rVV10": 2.7}, {"member": "Si at 0.0 and 4.4 Å in C54-TiSi₂(111)", "note": "At 0.0 Å the guest lies 2.4 Å off the site, beside or over the vacancy, rather than in it. At 4.4 Å the guest lies 1.3 Å off the site, beside or over the vacancy, rather than in it.", "rev-vdW-DF2": 1.59, "RPBE": 2.03, "BEEF-vdW": 1.87, "r²SCAN+rVV10": 1.62}, {"member": "Si at 0.0 and 4.4 Å in CoSi(100)", "note": "At 0.0 Å the guest lies 1.3 Å off the site, beside or over the vacancy, rather than in it. At 4.4 Å the guest lies 1.2 Å off the site, beside or over the vacancy, rather than in it. The clean slab may be a magnet, as its test with spin gave no usable energy.", "rev-vdW-DF2": 3.86, "RPBE": 4.27, "BEEF-vdW": 4.13, "r²SCAN+rVV10": 4.12}, {"member": "Si at 0.0 and 4.4 Å in tetragonal MoSi₂(112)", "note": "At 0.0 Å the guest lies 2.0 Å off the site, beside or over the vacancy, rather than in it. At 4.4 Å the guest lies 1.7 Å off the site, beside or over the vacancy, rather than in it. The state at 2.5 Å isn't the lowest that was found. A structure with one of the film's atoms moved by over 1.5 Å lies 2.54 eV lower, in rev-vdW-DF2 on the structures' mesh, and such structures weren't sought for themselves.", "rev-vdW-DF2": 3.4, "RPBE": 3.87, "BEEF-vdW": 3.66, "r²SCAN+rVV10": 3.61}, {"member": "Si at 0.0 and 4.4 Å in tetragonal WSi₂(112)", "note": "At 0.0 Å the guest lies 1.9 Å off the site, beside or over the vacancy, rather than in it. At 4.4 Å the guest lies 1.7 Å off the site, beside or over the vacancy, rather than in it. The state at 2.5 Å isn't the lowest that was found. A structure with one of the film's atoms moved by over 1.5 Å lies 2.66 eV lower, in rev-vdW-DF2 on the structures' mesh, and such structures weren't sought for themselves.", "rev-vdW-DF2": 3.31, "RPBE": 3.78, "BEEF-vdW": 3.58, "r²SCAN+rVV10": 3.55}, {"member": "Si at 0.0 and 4.5 Å in IrSi(011)", "note": "At 0.0 Å the guest lies 1.7 Å off the site, beside or over the vacancy, rather than in it. The state at 0.0 Å has a whole plane of the film shifted sideways by 0.3 Å, so its energy may depend on the slab's size. The state at 1.5 Å isn't the lowest that was found. A structure with the guest over 2.4 Å from the site lies 0.11 eV lower, in rev-vdW-DF2 on the structures' mesh, and such structures weren't sought for themselves.", "rev-vdW-DF2": 4.75, "RPBE": 5.15, "BEEF-vdW": 4.77, "r²SCAN+rVV10": 5.02}, {"member": "Si at 0.0 and 4.5 Å in hexagonal MoSi₂(10-11)", "note": "At 0.0 Å the guest lies 2.4 Å off the site, beside or over the vacancy, rather than in it. At 4.5 Å the guest lies 1.1 Å off the site, beside or over the vacancy, rather than in it. The state at 0.0 Å isn't the lowest that was found. A structure with the guest over 2.4 Å from the site lies 0.04 eV lower, in rev-vdW-DF2 on the structures' mesh, and such structures weren't sought for themselves. The state at 0.6 Å isn't the lowest that was found. A structure with the guest over 2.4 Å from the site lies 0.05 eV lower, in rev-vdW-DF2 on the structures' mesh, and such structures weren't sought for themselves. The state at 2.7 Å isn't the lowest that was found. A structure with the guest over 2.4 Å from the site lies 0.87 eV lower, in rev-vdW-DF2 on the structures' mesh, and such structures weren't sought for themselves.", "rev-vdW-DF2": 2.92, "RPBE": 3.44, "BEEF-vdW": 3.22, "r²SCAN+rVV10": 3.11}, {"member": "Si at 0.0 and 4.5 Å in tetragonal MoSi₂(110)", "note": "At 0.0 Å the guest lies 1.7 Å off the site, beside or over the vacancy, rather than in it.", "rev-vdW-DF2": 3.53, "RPBE": 4.07, "BEEF-vdW": 3.81, "r²SCAN+rVV10": 3.91}, {"member": "Si at 0.0 and 4.6 Å in C54-TiSi₂(131)", "note": "At 0.0 Å the guest lies 1.9 Å off the site, beside or over the vacancy, rather than in it. At 4.6 Å the guest lies 1.3 Å off the site, beside or over the vacancy, rather than in it.", "rev-vdW-DF2": 1.7, "RPBE": 2.13, "BEEF-vdW": 1.98, "r²SCAN+rVV10": 1.73}, {"member": "Si at 0.0 and 4.6 Å in NiSi₂(111)", "note": "At 0.0 Å the guest lies 1.0 Å off the site, beside or over the vacancy, rather than in it. At 4.6 Å the guest lies 1.2 Å off the site, beside or over the vacancy, rather than in it. The state at 1.4 Å isn't the lowest that was found. A structure with the guest over 2.4 Å from the site lies 0.28 eV lower, in rev-vdW-DF2 on the structures' mesh, and such structures weren't sought for themselves.", "RPBE": 1.94, "BEEF-vdW": 1.61, "r²SCAN+rVV10": 1.74}, {"member": "Si at 0.0 and 4.9 Å in NiSi(111)", "note": "At 0.0 Å the guest lies 2.3 Å off the site, beside or over the vacancy, rather than in it. At 4.9 Å the guest lies 1.0 Å off the site, beside or over the vacancy, rather than in it. The state at 2.5 Å has a whole plane of the film shifted sideways by 0.4 Å, so its energy may depend on the slab's size. The state at 2.5 Å isn't the lowest that was found. A structure with the guest over 2.4 Å from the site lies 1.63 eV lower, in rev-vdW-DF2 on the structures' mesh, and such structures weren't sought for themselves. The state at 4.9 Å has a whole plane of the film shifted sideways by 0.3 Å, so its energy may depend on the slab's size.", "rev-vdW-DF2": 2.98, "RPBE": 3.16, "BEEF-vdW": 2.84, "r²SCAN+rVV10": 3.06}, {"member": "Si at 0.0 and 5.0 Å in NiSi(010)", "note": "At 0.0 Å the guest lies 2.2 Å off the site, beside or over the vacancy, rather than in it. At 5.0 Å the guest lies 0.8 Å off the site, beside or over the vacancy, rather than in it. The state at 0.0 Å has one of the film's atoms 1.3 Å off its site, so its energy includes that rearrangement.", "rev-vdW-DF2": 3.07, "RPBE": 3.31, "BEEF-vdW": 2.99, "r²SCAN+rVV10": 3.17}, {"member": "Si at 0.0 and 5.0 Å in TiSi(210)"}, {"member": "Si at 0.0 and 5.1 Å in PtSi(011)", "note": "At 0.0 Å the guest lies 1.5 Å off the site, beside or over the vacancy, rather than in it. At 5.1 Å the guest lies 1.3 Å off the site, beside or over the vacancy, rather than in it. The state at 0.0 Å has one of the film's atoms 1.4 Å off its site, so its energy includes that rearrangement. The state at 0.0 Å isn't the lowest that was found. A structure with the guest over 2.4 Å from the site lies 0.99 eV lower, in rev-vdW-DF2 on the structures' mesh, and such structures weren't sought for themselves. The state at 3.1 Å has a whole plane of the film shifted sideways by 0.3 Å, so its energy may depend on the slab's size.", "rev-vdW-DF2": 2.92, "RPBE": 3.12, "BEEF-vdW": 2.72, "r²SCAN+rVV10": 2.94}, {"member": "Si at 0.0 and 5.1 Å in Ti₅Si₃(0001)", "note": "At 5.1 Å the guest lies 1.0 Å off the site, beside or over the vacancy, rather than in it. The state at 0.0 Å isn't the lowest that was found. A structure with the guest over 2.4 Å from the site lies 0.44 eV lower, in rev-vdW-DF2 on the structures' mesh, and such structures weren't sought for themselves.", "rev-vdW-DF2": 1.23, "RPBE": 1.78, "BEEF-vdW": 1.47, "r²SCAN+rVV10": 1.41}, {"member": "Si at 0.0 and 5.4 Å in C49-TiSi₂(021)", "note": "At 0.0 Å the guest lies 2.1 Å off the site, beside or over the vacancy, rather than in it.", "rev-vdW-DF2": 1.51, "RPBE": 1.9, "BEEF-vdW": 1.72, "r²SCAN+rVV10": 1.57}, {"member": "Si at 0.0 and 5.6 Å in ZrSi₂(021)", "note": "At 0.0 Å the guest lies 2.2 Å off the site, beside or over the vacancy, rather than in it.", "rev-vdW-DF2": 1.25, "RPBE": 1.62, "BEEF-vdW": 1.38, "r²SCAN+rVV10": 1.22}, {"member": "Si at 0.0 and 6.1 Å in CoSi₂(111)", "note": "At 0.0 Å the guest lies 0.9 Å off the site, beside or over the vacancy, rather than in it. At 6.1 Å the guest lies 1.1 Å off the site, beside or over the vacancy, rather than in it. The state at 1.5 Å isn't the lowest that was found. A structure with the guest over 2.4 Å from the site lies 1.65 eV lower, in rev-vdW-DF2 on the structures' mesh, and such structures weren't sought for themselves. The state at 4.5 Å isn't the lowest that was found. A structure with whole planes of the film slid sideways lies 0.51 eV lower, in rev-vdW-DF2 on the structures' mesh, and such structures weren't sought for themselves. The state at 6.1 Å isn't the lowest that was found. A structure with whole planes of the film slid sideways lies 0.51 eV lower, in rev-vdW-DF2 on the structures' mesh, and such structures weren't sought for themselves.", "rev-vdW-DF2": 2.7, "RPBE": 3.05, "BEEF-vdW": 2.79, "r²SCAN+rVV10": 3.11}, {"member": "Si at 0.4 and 5.4 Å in ScSi(010)", "note": "At 0.4 Å the guest lies 1.7 Å off the site, beside or over the vacancy, rather than in it. At 5.4 Å the guest lies 1.1 Å off the site, beside or over the vacancy, rather than in it. The state at 0.4 Å isn't the lowest that was found. A structure with one of the film's atoms moved by over 1.5 Å lies 0.17 eV lower, in rev-vdW-DF2 on the structures' mesh, and such structures weren't sought for themselves.", "rev-vdW-DF2": 0.07, "r²SCAN+rVV10": 0.06}, {"member": "Si at 0.6 and 3.5 Å in δ-Ni₂Si(100)", "note": "The clean slab may be a magnet, as its test with spin gave no usable energy.", "rev-vdW-DF2": 3.85, "RPBE": 4.24, "BEEF-vdW": 3.98, "r²SCAN+rVV10": 4.0}, {"member": "Ta at 0.0 and 4.6 Å in Ta(110)", "note": "At 0.0 Å the guest lies 1.7 Å off the site, beside or over the vacancy, rather than in it. At 4.6 Å the guest lies 1.5 Å off the site, beside or over the vacancy, rather than in it. The state at 0.0 Å isn't the lowest that was found. A structure with the guest over 2.4 Å from the site lies 0.38 eV lower, in rev-vdW-DF2 on the structures' mesh, and such structures weren't sought for themselves.", "rev-vdW-DF2": 0.4}, {"member": "Ta at 0.6 and 3.7 Å in ε-TaN(10-11)", "note": "At 0.6 Å the guest lies 1.7 Å off the site, beside or over the vacancy, rather than in it. At 3.7 Å the guest lies 1.9 Å off the site, beside or over the vacancy, rather than in it. The state at 0.6 Å isn't the lowest that was found. A structure with the guest over 2.4 Å from the site lies 1.60 eV lower, in rev-vdW-DF2 on the structures' mesh, and such structures weren't sought for themselves. The state at 0.9 Å has one of the film's atoms 1.2 Å off its site, so its energy includes that rearrangement. The state at 0.9 Å isn't the lowest that was found. A structure with the guest over 2.4 Å from the site lies 2.32 eV lower, in rev-vdW-DF2 on the structures' mesh, and such structures weren't sought for themselves. The state at 3.3 Å isn't the lowest that was found. A structure with the guest over 2.4 Å from the site lies 1.58 eV lower, in rev-vdW-DF2 on the structures' mesh, and such structures weren't sought for themselves. The state at 3.7 Å isn't the lowest that was found. A structure with one of the film's atoms moved by over 1.5 Å lies 1.37 eV lower, in rev-vdW-DF2 on the structures' mesh, and such structures weren't sought for themselves.", "rev-vdW-DF2": 3.78, "RPBE": 3.62, "BEEF-vdW": 3.41, "r²SCAN+rVV10": 3.81}, {"member": "Ta at 0.8 and 4.2 Å in TaSi₂(10-12)", "note": "At 0.8 Å the guest lies 1.3 Å off the site, beside or over the vacancy, rather than in it. At 4.2 Å the guest lies 1.6 Å off the site, beside or over the vacancy, rather than in it. The state at 0.8 Å has one of the film's atoms 1.3 Å off its site, so its energy includes that rearrangement. The state at 0.8 Å isn't the lowest that was found. A structure with one of the film's atoms moved by over 1.5 Å lies 0.29 eV lower, in rev-vdW-DF2 on the structures' mesh, and such structures weren't sought for themselves. The state at 1.2 Å isn't the lowest that was found. A structure with the guest over 2.4 Å from the site lies 0.57 eV lower, in rev-vdW-DF2 on the structures' mesh, and such structures weren't sought for themselves.", "rev-vdW-DF2": 3.83, "RPBE": 4.32, "BEEF-vdW": 4.23, "r²SCAN+rVV10": 4.21}, {"member": "Ta at 1.3 and 4.0 Å in Al₃Ta(110)", "note": "At 1.3 Å the guest lies 1.9 Å off the site, beside or over the vacancy, rather than in it. At 4.0 Å the guest lies 1.6 Å off the site, beside or over the vacancy, rather than in it. The state at 1.3 Å isn't the lowest that was found. A structure with the guest over 2.4 Å from the site lies 0.29 eV lower, in rev-vdW-DF2 on the structures' mesh, and such structures weren't sought for themselves."}, {"member": "Ti at 0.0 and 4.5 Å in Ti(0001)", "note": "At 0.0 Å the guest lies 1.9 Å off the site, beside or over the vacancy, rather than in it. At 4.5 Å the guest lies 2.0 Å off the site, beside or over the vacancy, rather than in it. The clean slab is 0.02 eV lower with spin in rev-vdW-DF2, with a moment of 5.1 μB. Every method's energy includes that gain, and the structure wasn't relaxed with it. The state at 0.0 Å isn't the lowest that was found. A structure with the guest over 2.4 Å from the site lies 0.18 eV lower, in rev-vdW-DF2 on the structures' mesh, and such structures weren't sought for themselves. The state at 2.2 Å has a whole plane of the film shifted sideways by 0.3 Å, so its energy may depend on the slab's size. The state at 2.2 Å isn't the lowest that was found. A structure with one of the film's atoms moved by over 1.5 Å lies 1.53 eV lower, in rev-vdW-DF2 on the structures' mesh, and such structures weren't sought for themselves.", "rev-vdW-DF2": -1.43, "RPBE": -0.8, "r²SCAN+rVV10": -1.41}, {"member": "Ti at 0.0 and 4.6 Å in C54-TiSi₂(131)", "note": "At 0.0 Å the guest lies 1.4 Å off the site, beside or over the vacancy, rather than in it. At 4.6 Å the guest lies 1.4 Å off the site, beside or over the vacancy, rather than in it. The state at 0.0 Å isn't the lowest that was found. A structure with the guest over 2.4 Å from the site lies 0.49 eV lower, in rev-vdW-DF2 on the structures' mesh, and such structures weren't sought for themselves. The state at 0.6 Å isn't the lowest that was found. A structure with the guest over 2.4 Å from the site lies 0.35 eV lower, in rev-vdW-DF2 on the structures' mesh, and such structures weren't sought for themselves.", "rev-vdW-DF2": 3.28, "RPBE": 3.71, "BEEF-vdW": 3.62, "r²SCAN+rVV10": 3.52}, {"member": "Ti at 0.2 and 4.2 Å in TiN(100)", "note": "At 4.2 Å the guest lies 1.2 Å off the site, beside or over the vacancy, rather than in it. The state at 2.2 Å may be a magnet, as its test with spin gave no usable energy. The state at 4.2 Å may be a magnet, as its test with spin gave no usable energy.", "rev-vdW-DF2": 6.75, "RPBE": 6.49, "BEEF-vdW": 6.37, "r²SCAN+rVV10": 6.48}, {"member": "Ti at 0.2 and 5.1 Å in Ti₅Si₃(0001)", "note": "At 0.2 Å the guest lies 2.3 Å off the site, beside or over the vacancy, rather than in it. At 5.1 Å the guest lies 2.4 Å off the site, beside or over the vacancy, rather than in it. The state at 1.1 Å has a whole plane of the film shifted sideways by 0.3 Å, so its energy may depend on the slab's size. The state at 1.1 Å isn't the lowest that was found. A structure with the guest over 2.4 Å from the site lies 1.99 eV lower, in rev-vdW-DF2 on the structures' mesh, and such structures weren't sought for themselves. The state at 5.1 Å isn't the lowest that was found. A structure with the guest over 2.4 Å from the site lies 0.12 eV lower, in rev-vdW-DF2 on the structures' mesh, and such structures weren't sought for themselves.", "rev-vdW-DF2": 0.05, "r²SCAN+rVV10": 0.2}, {"member": "Ti at 0.4 and 5.1 Å in TiSi(210)", "note": "At 0.4 Å the guest lies 2.1 Å off the site, beside or over the vacancy, rather than in it. At 5.1 Å the guest lies 1.7 Å off the site, beside or over the vacancy, rather than in it. The state at 0.4 Å isn't the lowest that was found. A structure with the guest over 2.4 Å from the site lies 1.02 eV lower, in rev-vdW-DF2 on the structures' mesh, and such structures weren't sought for themselves. The state at 0.8 Å isn't the lowest that was found. A structure with the guest over 2.4 Å from the site lies 1.02 eV lower, in rev-vdW-DF2 on the structures' mesh, and such structures weren't sought for themselves.", "rev-vdW-DF2": 3.15, "RPBE": 3.67, "BEEF-vdW": 3.5, "r²SCAN+rVV10": 3.54}, {"member": "Ti at 1.0 and 4.5 Å in C49-TiSi₂(021)", "note": "At 1.0 Å the guest lies 2.4 Å off the site, beside or over the vacancy, rather than in it. At 4.5 Å the guest lies 1.3 Å off the site, beside or over the vacancy, rather than in it.", "rev-vdW-DF2": 3.3, "RPBE": 3.71, "BEEF-vdW": 3.62, "r²SCAN+rVV10": 3.6}, {"member": "Ti at 1.0 and 4.7 Å in C54-TiSi₂(111)", "note": "At 1.0 Å the guest lies 2.1 Å off the site, beside or over the vacancy, rather than in it. At 4.7 Å the guest lies 1.6 Å off the site, beside or over the vacancy, rather than in it. The state at 1.8 Å isn't the lowest that was found. A structure with the guest over 2.4 Å from the site lies 1.12 eV lower, in rev-vdW-DF2 on the structures' mesh, and such structures weren't sought for themselves.", "rev-vdW-DF2": 3.37, "RPBE": 3.81, "BEEF-vdW": 3.7, "r²SCAN+rVV10": 3.6}, {"member": "Ti at 1.3 and 4.0 Å in Al₃Ti(110)", "note": "At 1.3 Å the guest lies 1.8 Å off the site, beside or over the vacancy, rather than in it. At 4.0 Å the guest lies 1.9 Å off the site, beside or over the vacancy, rather than in it. The state at 1.3 Å isn't the lowest that was found. A structure with the guest over 2.4 Å from the site lies 0.13 eV lower, in rev-vdW-DF2 on the structures' mesh, and such structures weren't sought for themselves.", "rev-vdW-DF2": 1.16, "RPBE": 1.73, "BEEF-vdW": 1.52, "r²SCAN+rVV10": 1.51}, {"member": "Ti at 1.3 and 4.2 Å in γ-TiAl(110)", "note": "At 1.3 Å the guest lies 1.9 Å off the site, beside or over the vacancy, rather than in it. At 4.2 Å the guest lies 1.9 Å off the site, beside or over the vacancy, rather than in it.", "rev-vdW-DF2": 0.02, "RPBE": 0.6, "BEEF-vdW": 0.4, "r²SCAN+rVV10": 0.2}, {"member": "W at 0.0 and 4.4 Å in W(110)", "note": "At 4.4 Å the guest lies 1.3 Å off the site, beside or over the vacancy, rather than in it.", "rev-vdW-DF2": 3.07, "RPBE": 3.6, "BEEF-vdW": 3.47, "r²SCAN+rVV10": 3.42}, {"member": "W at 0.0 and 4.6 Å in W(100)", "note": "At 0.0 Å the guest lies 1.7 Å off the site, beside or over the vacancy, rather than in it. At 4.6 Å the guest lies 1.4 Å off the site, beside or over the vacancy, rather than in it. The state at 0.0 Å isn't the lowest that was found. A structure with the guest over 2.4 Å from the site lies 0.83 eV lower, in rev-vdW-DF2 on the structures' mesh, and such structures weren't sought for themselves. The state at 1.5 Å isn't the lowest that was found. A structure with one of the film's atoms moved by over 1.5 Å lies 2.32 eV lower, in rev-vdW-DF2 on the structures' mesh, and such structures weren't sought for themselves.", "rev-vdW-DF2": 3.25, "RPBE": 3.79, "BEEF-vdW": 3.67, "r²SCAN+rVV10": 3.62}, {"member": "W at 1.2 and 5.1 Å in tetragonal WSi₂(112)", "note": "At 1.2 Å the guest lies 1.7 Å off the site, beside or over the vacancy, rather than in it. At 5.1 Å the guest lies 1.2 Å off the site, beside or over the vacancy, rather than in it. The state at 1.2 Å isn't the lowest that was found. A structure with the guest over 2.4 Å from the site lies 0.57 eV lower, in rev-vdW-DF2 on the structures' mesh, and such structures weren't sought for themselves.", "rev-vdW-DF2": 3.07, "RPBE": 3.61, "BEEF-vdW": 3.5, "r²SCAN+rVV10": 3.39}, {"member": "Zr at 1.1 and 4.6 Å in ZrSi₂(021)", "note": "At 1.1 Å the guest lies 1.7 Å off the site, beside or over the vacancy, rather than in it. At 4.6 Å the guest lies 1.6 Å off the site, beside or over the vacancy, rather than in it. The state at 1.1 Å isn't the lowest that was found. A structure with the guest over 2.4 Å from the site lies 1.00 eV lower, in rev-vdW-DF2 on the structures' mesh, and such structures weren't sought for themselves.", "rev-vdW-DF2": 4.12, "RPBE": 4.48, "BEEF-vdW": 4.35, "r²SCAN+rVV10": 4.43}]}, {"quantity": "the energy at the outer site over that at the inner, in eV", "methods_and_checks": ["Plane-wave PAW DFT in VASP 6.6.1, with its usual datasets at 450 eV. rev-vdW-DF2 made the structures, from the proposals of the learned potential PET-MAD. RPBE, BEEF-vdW and r²SCAN+rVV10 are single points on those, with all lengths scaled to each one's own lattice. The face is an ideal one, in a small cell with no other defect, and energies are electronic unless they say otherwise. The outer site is that element's outermost, and the inner one the deepest that was calculated on the same sublattice, each with its depth under the face's outermost atoms. B, C, N, O, P, S, the halogens, Ga, As, In and Sb are counted from their hydrides less H2, H from H2, Mn from its free atom, and the rest from their solids. Our check against measurements, mostly quoted ones, had only lone atoms in pure metals, with no halogen and only two on a lattice site. It added the interstitials' zero-point energies. For the deepest H's energy against the enthalpy of solution in the bulk, in 14 cases (H), rev-vdW-DF2 was off by a mean 0.11 eV (24% of their mean size), and by 21% in the changes between them, which met our mark. The first figure is 42% in RPBE, 52% in BEEF-vdW and 23% in r²SCAN+rVV10. For the face's state against the deepest, beside the enthalpy of segregation, in 15 cases (C, S, Si and H), rev-vdW-DF2 was off by a mean 0.29 eV (23% of their mean size), and by 56% in the changes between them, which missed our mark. The first figure is 25% in RPBE, 25% in BEEF-vdW and 30% in r²SCAN+rVV10. Those on a lattice site were off by 0.70 eV (50%) and 0.75 eV (79%), against measurements that we had marked beforehand as weak."], "members": [{"member": "Al at 0.0 and 4.1 Å in CoAl(110)", "note": "At 0.0 Å the guest lies 1.4 Å off the site, beside or over the vacancy, rather than in it. At 4.1 Å the guest lies 1.3 Å off the site, beside or over the vacancy, rather than in it. The state at 0.0 Å isn't the lowest that was found. A structure with the guest over 2.4 Å from the site lies 0.36 eV lower, in rev-vdW-DF2 on the structures' mesh, and such structures weren't sought for themselves.", "rev-vdW-DF2": -1.85, "RPBE": -2.04, "BEEF-vdW": -2.13, "r²SCAN+rVV10": -2.17}, {"member": "Al at 0.0 and 4.2 Å in RuAl(110)", "note": "At 0.0 Å the guest lies 2.1 Å off the site, beside or over the vacancy, rather than in it. At 4.2 Å the guest lies 1.4 Å off the site, beside or over the vacancy, rather than in it. The state at 0.0 Å isn't the lowest that was found. A structure with the guest over 2.4 Å from the site lies 0.10 eV lower, in rev-vdW-DF2 on the structures' mesh, and such structures weren't sought for themselves.", "rev-vdW-DF2": -2.08, "RPBE": -2.32, "BEEF-vdW": -2.22, "r²SCAN+rVV10": -2.06}, {"member": "Al at 0.0 and 4.3 Å in RhAl(110)", "note": "At 0.0 Å the guest lies 1.7 Å off the site, beside or over the vacancy, rather than in it. At 4.3 Å the guest lies 1.4 Å off the site, beside or over the vacancy, rather than in it. The state at 0.0 Å isn't the lowest that was found. A structure with the guest over 2.4 Å from the site lies 0.11 eV lower, in rev-vdW-DF2 on the structures' mesh, and such structures weren't sought for themselves. The state at 2.2 Å isn't the lowest that was found. A structure with the guest over 2.4 Å from the site lies 2.27 eV lower, in rev-vdW-DF2 on the structures' mesh, and such structures weren't sought for themselves.", "rev-vdW-DF2": -2.2, "RPBE": -2.42, "BEEF-vdW": -2.46, "r²SCAN+rVV10": -2.44}, {"member": "Al at 0.0 and 4.4 Å in IrAl(110)", "note": "At 0.0 Å the guest lies 1.7 Å off the site, beside or over the vacancy, rather than in it. At 4.4 Å the guest lies 2.4 Å off the site, beside or over the vacancy, rather than in it. The state at 2.2 Å isn't the lowest that was found. A structure with the guest over 2.4 Å from the site lies 2.72 eV lower, in rev-vdW-DF2 on the structures' mesh, and such structures weren't sought for themselves. The state at 4.4 Å has a whole plane of the film shifted sideways by 0.3 Å, so its energy may depend on the slab's size.", "rev-vdW-DF2": -2.26, "RPBE": -2.44, "BEEF-vdW": -2.52, "r²SCAN+rVV10": -2.55}, {"member": "Al at 0.0 and 4.7 Å in Al(111)", "note": "At 0.0 Å the guest lies 1.8 Å off the site, beside or over the vacancy, rather than in it. At 4.7 Å the guest lies 1.9 Å off the site, beside or over the vacancy, rather than in it. The state at 0.0 Å isn't the lowest that was found. A structure with the guest over 2.4 Å from the site lies 0.42 eV lower, in rev-vdW-DF2 on the structures' mesh, and such structures weren't sought for themselves. The state at 2.4 Å isn't the lowest that was found. A structure with the guest over 2.4 Å from the site lies 0.23 eV lower, in rev-vdW-DF2 on the structures' mesh, and such structures weren't sought for themselves.", "rev-vdW-DF2": -0.34, "RPBE": -0.38, "BEEF-vdW": -0.5, "r²SCAN+rVV10": -0.43}, {"member": "Al at 0.0 and 4.7 Å in θ-CuAl₂(001)", "note": "At 0.0 Å the guest lies 1.9 Å off the site, beside or over the vacancy, rather than in it. At 4.7 Å the guest lies 1.9 Å off the site, beside or over the vacancy, rather than in it. The state at 0.0 Å isn't the lowest that was found. A structure with the guest over 2.4 Å from the site lies 0.52 eV lower, in rev-vdW-DF2 on the structures' mesh, and such structures weren't sought for themselves. The state at 2.3 Å isn't the lowest that was found. A structure with the guest over 2.4 Å from the site lies 0.29 eV lower, in rev-vdW-DF2 on the structures' mesh, and such structures weren't sought for themselves.", "rev-vdW-DF2": -0.32, "BEEF-vdW": -0.4}, {"member": "Al at 0.0 and 4.9 Å in Al₃Sc(111)", "note": "At 0.0 Å the guest lies 1.5 Å off the site, beside or over the vacancy, rather than in it. At 4.9 Å the guest lies 2.3 Å off the site, beside or over the vacancy, rather than in it. The state at 0.0 Å isn't the lowest that was found. A structure with one of the film's atoms moved by over 1.5 Å lies 0.35 eV lower, in rev-vdW-DF2 on the structures' mesh, and such structures weren't sought for themselves. The state at 2.5 Å isn't the lowest that was found. A structure with the guest over 2.4 Å from the site lies 0.86 eV lower, in rev-vdW-DF2 on the structures' mesh, and such structures weren't sought for themselves.", "RPBE": -0.91, "BEEF-vdW": -1.0, "r²SCAN+rVV10": -0.88}, {"member": "Al at 0.0 and 5.3 Å in Al₃Ta(110)", "note": "At 0.0 Å the guest lies 1.9 Å off the site, beside or over the vacancy, rather than in it. At 5.3 Å the guest lies 2.1 Å off the site, beside or over the vacancy, rather than in it. The state at 1.1 Å isn't the lowest that was found. A structure with one of the film's atoms moved by over 1.5 Å lies 0.50 eV lower, in rev-vdW-DF2 on the structures' mesh, and such structures weren't sought for themselves.", "rev-vdW-DF2": -1.94, "RPBE": -2.19, "BEEF-vdW": -2.26, "r²SCAN+rVV10": -2.18}, {"member": "Al at 0.0 and 5.4 Å in Al₃Ti(110)", "note": "At 0.0 Å the guest lies 2.0 Å off the site, beside or over the vacancy, rather than in it. At 5.4 Å the guest lies 2.1 Å off the site, beside or over the vacancy, rather than in it. The state at 1.1 Å isn't the lowest that was found. A structure with one of the film's atoms moved by over 1.5 Å lies 0.38 eV lower, in rev-vdW-DF2 on the structures' mesh, and such structures weren't sought for themselves.", "rev-vdW-DF2": -1.86, "RPBE": -2.05, "BEEF-vdW": -2.15, "r²SCAN+rVV10": -2.01}, {"member": "Al at 0.0 and 5.5 Å in γ-TiAl(110)", "note": "At 0.0 Å the guest lies 1.4 Å off the site, beside or over the vacancy, rather than in it. At 5.5 Å the guest lies 2.2 Å off the site, beside or over the vacancy, rather than in it.", "rev-vdW-DF2": -0.75, "RPBE": -1.02, "BEEF-vdW": -1.08, "r²SCAN+rVV10": -0.88}, {"member": "Al at 0.0 and 5.7 Å in NiAl(100)", "note": "At 0.0 Å the guest lies 1.4 Å off the site, beside or over the vacancy, rather than in it. At 5.7 Å the guest lies 1.3 Å off the site, beside or over the vacancy, rather than in it. The clean slab may be a magnet, as its test with spin gave no usable energy. The state at 0.0 Å isn't the lowest that was found. A structure with the guest over 2.4 Å from the site lies 1.95 eV lower, in rev-vdW-DF2 on the structures' mesh, and such structures weren't sought for themselves. The state at 2.9 Å may be a magnet, as its test with spin gave no usable energy. The state at 2.9 Å isn't the lowest that was found. A structure with one of the film's atoms moved by over 1.5 Å lies 0.89 eV lower, in rev-vdW-DF2 on the structures' mesh, and such structures weren't sought for themselves.", "rev-vdW-DF2": -2.56, "RPBE": -2.61, "BEEF-vdW": -2.7, "r²SCAN+rVV10": -2.66}, {"member": "Al at 0.0 and 5.8 Å in RuAl(100)", "note": "At 0.0 Å the guest lies 1.5 Å off the site, beside or over the vacancy, rather than in it. At 5.8 Å the guest lies 1.4 Å off the site, beside or over the vacancy, rather than in it. The state at 0.0 Å isn't the lowest that was found. A structure with the guest over 2.4 Å from the site lies 0.90 eV lower, in rev-vdW-DF2 on the structures' mesh, and such structures weren't sought for themselves.", "rev-vdW-DF2": -2.57, "RPBE": -2.7, "BEEF-vdW": -2.78, "r²SCAN+rVV10": -2.5}, {"member": "Co at 0.0 and 3.8 Å in CoSi₂(110)", "note": "At 0.0 Å the guest lies 1.6 Å off the site, beside or over the vacancy, rather than in it. At 3.8 Å the guest lies 1.1 Å off the site, beside or over the vacancy, rather than in it. The state at 1.9 Å isn't the lowest that was found. A structure with the guest over 2.4 Å from the site lies 1.31 eV lower, in rev-vdW-DF2 on the structures' mesh, and such structures weren't sought for themselves.", "rev-vdW-DF2": -1.61, "RPBE": -1.68, "BEEF-vdW": -1.72, "r²SCAN+rVV10": -1.76}, {"member": "Co at 0.0 and 4.0 Å in Co(0001)", "note": "At 0.0 Å the guest lies 1.3 Å off the site, beside or over the vacancy, rather than in it. At 4.0 Å the guest lies 0.8 Å off the site, beside or over the vacancy, rather than in it. The state at 0.0 Å isn't the lowest that was found. A structure with the guest over 2.4 Å from the site lies 0.41 eV lower, in rev-vdW-DF2 on the structures' mesh, and such structures weren't sought for themselves. The state at 1.9 Å isn't the lowest that was found. A structure with the guest over 2.4 Å from the site lies 1.59 eV lower, in rev-vdW-DF2 on the structures' mesh, and such structures weren't sought for themselves.", "rev-vdW-DF2": -1.91, "RPBE": -1.93, "BEEF-vdW": -1.94, "r²SCAN+rVV10": -1.82}, {"member": "Co at 0.1 and 4.3 Å in CoSi(100)", "note": "At 0.1 Å the guest lies 1.8 Å off the site, beside or over the vacancy, rather than in it. At 4.3 Å the guest lies 1.1 Å off the site, beside or over the vacancy, rather than in it. The clean slab may be a magnet, as its test with spin gave no usable energy. The state at 3.0 Å may be a magnet, as its test with spin gave no usable energy.", "rev-vdW-DF2": -3.12, "RPBE": -3.2, "BEEF-vdW": -3.24, "r²SCAN+rVV10": -3.33}, {"member": "Co at 0.2 and 4.1 Å in CoAl(110)", "note": "At 0.2 Å the guest lies 1.5 Å off the site, beside or over the vacancy, rather than in it. At 4.1 Å the guest lies 1.2 Å off the site, beside or over the vacancy, rather than in it. The state at 0.2 Å isn't the lowest that was found. A structure with the guest over 2.4 Å from the site lies 0.31 eV lower, in rev-vdW-DF2 on the structures' mesh, and such structures weren't sought for themselves. The state at 2.1 Å isn't the lowest that was found. A structure with the guest over 2.4 Å from the site lies 1.26 eV lower, in rev-vdW-DF2 on the structures' mesh, and such structures weren't sought for themselves.", "rev-vdW-DF2": -1.92, "RPBE": -1.96, "BEEF-vdW": -2.04, "r²SCAN+rVV10": -2.24}, {"member": "Co at 0.7 and 3.8 Å in CoSi₂(111)", "note": "At 0.7 Å the guest lies 1.7 Å off the site, beside or over the vacancy, rather than in it. At 3.8 Å the guest lies 1.1 Å off the site, beside or over the vacancy, rather than in it.", "rev-vdW-DF2": -0.75, "RPBE": -0.85, "BEEF-vdW": -0.91, "r²SCAN+rVV10": -0.77}, {"member": "Cu at 0.0 and 3.7 Å in Cu(110)", "note": "At 0.0 Å the guest lies 1.9 Å off the site, beside or over the vacancy, rather than in it. At 3.7 Å the guest lies 1.0 Å off the site, beside or over the vacancy, rather than in it. The state at 0.0 Å isn't the lowest that was found. A structure with the guest over 2.4 Å from the site lies 0.32 eV lower, in rev-vdW-DF2 on the structures' mesh, and such structures weren't sought for themselves. The state at 1.2 Å isn't the lowest that was found. A structure with one of the film's atoms moved by over 1.5 Å lies 0.15 eV lower, in rev-vdW-DF2 on the structures' mesh, and such structures weren't sought for themselves.", "rev-vdW-DF2": -1.32, "RPBE": -1.39, "BEEF-vdW": -1.28, "r²SCAN+rVV10": -1.43}, {"member": "Cu at 0.0 and 4.1 Å in Cu(111)", "note": "At 0.0 Å the guest lies 1.0 Å off the site, beside or over the vacancy, rather than in it. At 4.1 Å the guest lies 0.9 Å off the site, beside or over the vacancy, rather than in it.", "BEEF-vdW": -0.88, "r²SCAN+rVV10": -1.01}, {"member": "Cu at 0.0 and 5.4 Å in Cu(100)", "note": "At 0.0 Å the guest lies 2.2 Å off the site, beside or over the vacancy, rather than in it. At 5.4 Å the guest lies 0.9 Å off the site, beside or over the vacancy, rather than in it. The state at 1.8 Å isn't the lowest that was found. A structure with the guest over 2.4 Å from the site lies 1.61 eV lower, in rev-vdW-DF2 on the structures' mesh, and such structures weren't sought for themselves.", "rev-vdW-DF2": -1.72, "RPBE": -1.77, "BEEF-vdW": -1.63, "r²SCAN+rVV10": -1.89}, {"member": "Cu at 1.0 and 3.5 Å in θ-CuAl₂(001)", "note": "At 1.0 Å the guest lies 1.7 Å off the site, beside or over the vacancy, rather than in it. At 3.5 Å the guest lies 1.6 Å off the site, beside or over the vacancy, rather than in it. The state at 3.5 Å isn't the lowest that was found. A structure with the guest over 2.4 Å from the site lies 0.74 eV lower, in rev-vdW-DF2 on the structures' mesh, and such structures weren't sought for themselves.", "rev-vdW-DF2": -1.24, "RPBE": -1.32, "BEEF-vdW": -1.39, "r²SCAN+rVV10": -1.4}, {"member": "Ir at 0.0 and 3.8 Å in Ir(100)", "note": "At 0.0 Å the guest lies 2.4 Å off the site, beside or over the vacancy, rather than in it. At 3.8 Å the guest lies 1.1 Å off the site, beside or over the vacancy, rather than in it. The state at 0.0 Å isn't the lowest that was found. A structure with the guest over 2.4 Å from the site lies 0.04 eV lower, in rev-vdW-DF2 on the structures' mesh, and such structures weren't sought for themselves. The state at 1.8 Å isn't the lowest that was found. A structure with the guest over 2.4 Å from the site lies 2.25 eV lower, in rev-vdW-DF2 on the structures' mesh, and such structures weren't sought for themselves.", "rev-vdW-DF2": -3.3, "RPBE": -3.31, "BEEF-vdW": -3.29, "r²SCAN+rVV10": -3.41}, {"member": "Ir at 0.0 and 4.4 Å in Ir(111)", "note": "At 0.0 Å the guest lies 2.0 Å off the site, beside or over the vacancy, rather than in it. At 4.4 Å the guest lies 1.1 Å off the site, beside or over the vacancy, rather than in it.", "rev-vdW-DF2": -2.28, "RPBE": -2.37, "BEEF-vdW": -2.36, "r²SCAN+rVV10": -2.23}, {"member": "Ir at 0.0 and 4.6 Å in Ir(211)", "note": "At 0.0 Å the guest lies 2.2 Å off the site, beside or over the vacancy, rather than in it. At 4.6 Å the guest lies 1.0 Å off the site, beside or over the vacancy, rather than in it. The state at 0.7 Å isn't the lowest that was found. A structure with the guest over 2.4 Å from the site lies 1.15 eV lower, in rev-vdW-DF2 on the structures' mesh, and such structures weren't sought for themselves. The state at 2.2 Å isn't the lowest that was found. A structure with the guest over 2.4 Å from the site lies 2.44 eV lower, in rev-vdW-DF2 on the structures' mesh, and such structures weren't sought for themselves.", "rev-vdW-DF2": -3.62, "RPBE": -3.64, "BEEF-vdW": -3.59, "r²SCAN+rVV10": -3.63}, {"member": "Ir at 0.3 and 4.4 Å in IrAl(110)", "note": "At 0.3 Å the guest lies 2.3 Å off the site, beside or over the vacancy, rather than in it. At 4.4 Å the guest lies 1.2 Å off the site, beside or over the vacancy, rather than in it. The state at 0.3 Å isn't the lowest that was found. A structure with the guest over 2.4 Å from the site lies 0.91 eV lower, in rev-vdW-DF2 on the structures' mesh, and such structures weren't sought for themselves. The state at 2.3 Å isn't the lowest that was found. A structure with the guest over 2.4 Å from the site lies 1.02 eV lower, in rev-vdW-DF2 on the structures' mesh, and such structures weren't sought for themselves.", "rev-vdW-DF2": -1.0, "RPBE": -1.18, "r²SCAN+rVV10": -1.1}, {"member": "Ir at 0.6 and 3.5 Å in IrSi(011)", "note": "At 0.6 Å the guest lies 1.6 Å off the site, beside or over the vacancy, rather than in it. At 3.5 Å the guest lies 1.2 Å off the site, beside or over the vacancy, rather than in it.", "rev-vdW-DF2": -1.35, "RPBE": -1.4, "BEEF-vdW": -1.43}, {"member": "Mo at 0.6 and 4.1 Å in Mo₃Si(110)", "note": "At 0.6 Å the guest lies 1.5 Å off the site, beside or over the vacancy, rather than in it. At 4.1 Å the guest lies 1.3 Å off the site, beside or over the vacancy, rather than in it. The state at 0.6 Å isn't the lowest that was found. A structure with the guest over 2.4 Å from the site lies 0.88 eV lower, in rev-vdW-DF2 on the structures' mesh, and such structures weren't sought for themselves. The state at 1.5 Å isn't the lowest that was found. A structure with the guest over 2.4 Å from the site lies 0.28 eV lower, in rev-vdW-DF2 on the structures' mesh, and such structures weren't sought for themselves.", "RPBE": -0.9, "r²SCAN+rVV10": -0.79}, {"member": "Mo at 1.1 and 5.0 Å in tetragonal MoSi₂(112)", "note": "At 1.1 Å the guest lies 1.3 Å off the site, beside or over the vacancy, rather than in it. At 5.0 Å the guest lies 1.2 Å off the site, beside or over the vacancy, rather than in it. The state at 1.1 Å isn't the lowest that was found. A structure with the guest over 2.4 Å from the site lies 1.14 eV lower, in rev-vdW-DF2 on the structures' mesh, and such structures weren't sought for themselves.", "rev-vdW-DF2": -1.03, "RPBE": -0.96, "r²SCAN+rVV10": -0.98}, {"member": "Mo at 1.2 and 4.6 Å in hexagonal MoSi₂(10-11)", "note": "At 1.2 Å the guest lies 2.0 Å off the site, beside or over the vacancy, rather than in it. At 4.6 Å the guest lies 1.3 Å off the site, beside or over the vacancy, rather than in it. The state at 1.7 Å isn't the lowest that was found. A structure with the guest over 2.4 Å from the site lies 0.47 eV lower, in rev-vdW-DF2 on the structures' mesh, and such structures weren't sought for themselves. The state at 2.4 Å isn't the lowest that was found. A structure with the guest over 2.4 Å from the site lies 1.09 eV lower, in rev-vdW-DF2 on the structures' mesh, and such structures weren't sought for themselves.", "rev-vdW-DF2": -2.17, "RPBE": -2.4, "BEEF-vdW": -2.48, "r²SCAN+rVV10": -2.45}, {"member": "N at 0.0 and 4.3 Å in TiN(100)", "note": "The state at 2.1 Å may be a magnet, as its test with spin gave no usable energy. The state at 4.3 Å may be a magnet, as its test with spin gave no usable energy.", "rev-vdW-DF2": -0.54, "BEEF-vdW": -0.54}, {"member": "N at 0.0 and 4.8 Å in ε-TaN(10-11)", "note": "The state at 2.4 Å isn't the lowest that was found. A structure with the guest over 2.4 Å from the site lies 0.10 eV lower, in rev-vdW-DF2 on the structures' mesh, and such structures weren't sought for themselves.", "rev-vdW-DF2": -1.39, "RPBE": -1.36, "r²SCAN+rVV10": -1.36}, {"member": "Nb at 0.0 and 4.6 Å in Nb(110)", "note": "At 0.0 Å the guest lies 1.7 Å off the site, beside or over the vacancy, rather than in it. At 4.6 Å the guest lies 1.5 Å off the site, beside or over the vacancy, rather than in it. The state at 0.0 Å isn't the lowest that was found. A structure with the guest over 2.4 Å from the site lies 0.43 eV lower, in rev-vdW-DF2 on the structures' mesh, and such structures weren't sought for themselves. The state at 2.2 Å isn't the lowest that was found. A structure with one of the film's atoms moved by over 1.5 Å lies 0.28 eV lower, in rev-vdW-DF2 on the structures' mesh, and such structures weren't sought for themselves.", "RPBE": -1.49, "BEEF-vdW": -1.55, "r²SCAN+rVV10": -1.39}, {"member": "Nb at 0.7 and 4.1 Å in NbSi₂(10-12)", "note": "At 0.7 Å the guest lies 1.4 Å off the site, beside or over the vacancy, rather than in it. At 4.1 Å the guest lies 1.6 Å off the site, beside or over the vacancy, rather than in it. The state at 0.7 Å has one of the film's atoms 1.2 Å off its site, so its energy includes that rearrangement. The state at 0.7 Å isn't the lowest that was found. A structure with the guest over 2.4 Å from the site lies 0.43 eV lower, in rev-vdW-DF2 on the structures' mesh, and such structures weren't sought for themselves.", "rev-vdW-DF2": -2.23, "RPBE": -2.32, "BEEF-vdW": -2.48, "r²SCAN+rVV10": -2.49}, {"member": "Ni at 0.0 and 4.0 Å in Ni(111)", "note": "At 0.0 Å the guest lies 1.3 Å off the site, beside or over the vacancy, rather than in it. At 4.0 Å the guest lies 0.8 Å off the site, beside or over the vacancy, rather than in it. The state at 0.0 Å isn't the lowest that was found. A structure with the guest over 2.4 Å from the site lies 0.52 eV lower, in rev-vdW-DF2 on the structures' mesh, and such structures weren't sought for themselves. The state at 2.0 Å isn't the lowest that was found. A structure with the guest over 2.4 Å from the site lies 1.49 eV lower, in rev-vdW-DF2 on the structures' mesh, and such structures weren't sought for themselves.", "rev-vdW-DF2": -1.72, "RPBE": -1.73, "BEEF-vdW": -1.7, "r²SCAN+rVV10": -1.63}, {"member": "Ni at 0.0 and 4.4 Å in δ-Ni₂Si(100)", "note": "At 0.0 Å the guest lies 2.1 Å off the site, beside or over the vacancy, rather than in it. At 4.4 Å the guest lies 1.5 Å off the site, beside or over the vacancy, rather than in it. The clean slab may be a magnet, as its test with spin gave no usable energy.", "rev-vdW-DF2": -2.1, "RPBE": -2.16, "BEEF-vdW": -2.21, "r²SCAN+rVV10": -2.25}, {"member": "Ni at 0.0 and 5.2 Å in Ni(100)", "note": "At 0.0 Å the guest lies 2.2 Å off the site, beside or over the vacancy, rather than in it. At 5.2 Å the guest lies 0.9 Å off the site, beside or over the vacancy, rather than in it.", "rev-vdW-DF2": -2.8, "RPBE": -2.83, "BEEF-vdW": -2.73, "r²SCAN+rVV10": -3.08}, {"member": "Ni at 0.2 and 4.2 Å in NiAl(110)", "note": "At 0.2 Å the guest lies 1.3 Å off the site, beside or over the vacancy, rather than in it. At 4.2 Å the guest lies 1.2 Å off the site, beside or over the vacancy, rather than in it. The state at 0.2 Å isn't the lowest that was found. A structure with the guest over 2.4 Å from the site lies 0.42 eV lower, in rev-vdW-DF2 on the structures' mesh, and such structures weren't sought for themselves. The state at 2.1 Å isn't the lowest that was found. A structure with the guest over 2.4 Å from the site lies 0.80 eV lower, in rev-vdW-DF2 on the structures' mesh, and such structures weren't sought for themselves.", "rev-vdW-DF2": -0.9, "RPBE": -0.96, "BEEF-vdW": -1.02, "r²SCAN+rVV10": -1.06}, {"member": "Ni at 0.3 and 4.0 Å in NiSi(111)", "note": "At 0.3 Å the guest lies 1.8 Å off the site, beside or over the vacancy, rather than in it. At 4.0 Å the guest lies 1.1 Å off the site, beside or over the vacancy, rather than in it. The state at 1.7 Å isn't the lowest that was found. A structure with the guest over 2.4 Å from the site lies 0.51 eV lower, in rev-vdW-DF2 on the structures' mesh, and such structures weren't sought for themselves. The state at 4.0 Å has a whole plane of the film shifted sideways by 0.3 Å, so its energy may depend on the slab's size.", "rev-vdW-DF2": -1.66, "RPBE": -1.94, "BEEF-vdW": -1.93, "r²SCAN+rVV10": -1.89}, {"member": "Ni at 0.7 and 3.8 Å in NiSi₂(111)", "note": "At 0.7 Å the guest lies 1.7 Å off the site, beside or over the vacancy, rather than in it. At 3.8 Å the guest lies 1.3 Å off the site, beside or over the vacancy, rather than in it.", "rev-vdW-DF2": -0.85, "RPBE": -0.99, "r²SCAN+rVV10": -1.02}, {"member": "Ni at 1.4 and 4.3 Å in NiAl(100)", "note": "At 1.4 Å the guest lies 2.1 Å off the site, beside or over the vacancy, rather than in it. At 4.3 Å the guest lies 1.4 Å off the site, beside or over the vacancy, rather than in it. The clean slab may be a magnet, as its test with spin gave no usable energy.", "rev-vdW-DF2": -2.09, "RPBE": -2.24, "BEEF-vdW": -2.26, "r²SCAN+rVV10": -2.37}, {"member": "Pd at 0.0 and 3.9 Å in Pd(100)", "note": "At 0.0 Å the guest lies 2.4 Å off the site, beside or over the vacancy, rather than in it. At 3.9 Å the guest lies 1.1 Å off the site, beside or over the vacancy, rather than in it. The state at 1.9 Å isn't the lowest that was found. A structure with the guest over 2.4 Å from the site lies 1.58 eV lower, in rev-vdW-DF2 on the structures' mesh, and such structures weren't sought for themselves.", "rev-vdW-DF2": -1.87, "RPBE": -1.77, "BEEF-vdW": -1.62, "r²SCAN+rVV10": -1.83}, {"member": "Pd at 0.0 and 4.5 Å in Pd(111)", "note": "At 0.0 Å the guest lies 2.0 Å off the site, beside or over the vacancy, rather than in it. At 4.5 Å the guest lies 1.1 Å off the site, beside or over the vacancy, rather than in it. The state at 0.0 Å isn't the lowest that was found. A structure with the guest over 2.4 Å from the site lies 0.42 eV lower, in rev-vdW-DF2 on the structures' mesh, and such structures weren't sought for themselves.", "rev-vdW-DF2": -1.14, "RPBE": -1.16, "BEEF-vdW": -1.09}, {"member": "Pt at 0.0 and 4.6 Å in Pt(111)", "note": "At 0.0 Å the guest lies 2.1 Å off the site, beside or over the vacancy, rather than in it. At 4.6 Å the guest lies 1.3 Å off the site, beside or over the vacancy, rather than in it. The state at 0.0 Å isn't the lowest that was found. A structure with the guest over 2.4 Å from the site lies 0.12 eV lower, in rev-vdW-DF2 on the structures' mesh, and such structures weren't sought for themselves. The state at 2.3 Å isn't the lowest that was found.", "rev-vdW-DF2": -1.38, "RPBE": -1.39, "BEEF-vdW": -1.38, "r²SCAN+rVV10": -1.2}, {"member": "Pt at 1.0 and 4.0 Å in PtSi(011)", "note": "At 1.0 Å the guest lies 1.7 Å off the site, beside or over the vacancy, rather than in it. At 4.0 Å the guest lies 1.1 Å off the site, beside or over the vacancy, rather than in it.", "RPBE": -0.87, "BEEF-vdW": -0.87}, {"member": "Rh at 0.0 and 3.7 Å in Rh(100)", "note": "At 0.0 Å the guest lies 2.3 Å off the site, beside or over the vacancy, rather than in it. At 3.7 Å the guest lies 1.0 Å off the site, beside or over the vacancy, rather than in it. The state at 1.8 Å isn't the lowest that was found. A structure with the guest over 2.4 Å from the site lies 2.09 eV lower, in rev-vdW-DF2 on the structures' mesh, and such structures weren't sought for themselves.", "rev-vdW-DF2": -2.97, "RPBE": -2.95, "BEEF-vdW": -2.83, "r²SCAN+rVV10": -3.08}, {"member": "Rh at 0.0 and 4.3 Å in Rh(111)", "note": "At 0.0 Å the guest lies 2.0 Å off the site, beside or over the vacancy, rather than in it. At 4.3 Å the guest lies 1.0 Å off the site, beside or over the vacancy, rather than in it.", "rev-vdW-DF2": -2.02, "RPBE": -2.1, "BEEF-vdW": -2.01, "r²SCAN+rVV10": -1.97}, {"member": "Rh at 0.0 and 4.5 Å in Rh(211)", "note": "At 0.0 Å the guest lies 2.1 Å off the site, beside or over the vacancy, rather than in it. At 4.5 Å the guest lies 1.0 Å off the site, beside or over the vacancy, rather than in it. The state at 0.7 Å isn't the lowest that was found. A structure with the guest over 2.4 Å from the site lies 0.67 eV lower, in rev-vdW-DF2 on the structures' mesh, and such structures weren't sought for themselves. The state at 2.2 Å isn't the lowest that was found. A structure with the guest over 2.4 Å from the site lies 1.79 eV lower, in rev-vdW-DF2 on the structures' mesh, and such structures weren't sought for themselves.", "rev-vdW-DF2": -3.08, "RPBE": -3.08, "BEEF-vdW": -2.94, "r²SCAN+rVV10": -3.08}, {"member": "Rh at 0.0 and 5.2 Å in Rh(110)", "note": "At 0.0 Å the guest lies 1.8 Å off the site, beside or over the vacancy, rather than in it. At 5.2 Å the guest lies 0.9 Å off the site, beside or over the vacancy, rather than in it. The state at 1.2 Å isn't the lowest that was found. A structure with the guest over 2.4 Å from the site lies 0.05 eV lower, in rev-vdW-DF2 on the structures' mesh, and such structures weren't sought for themselves.", "rev-vdW-DF2": -2.35, "RPBE": -2.34, "BEEF-vdW": -2.26, "r²SCAN+rVV10": -2.32}, {"member": "Rh at 0.2 and 4.3 Å in RhAl(110)", "note": "At 0.2 Å the guest lies 1.2 Å off the site, beside or over the vacancy, rather than in it. At 4.3 Å the guest lies 1.1 Å off the site, beside or over the vacancy, rather than in it. The state at 0.2 Å isn't the lowest that was found. A structure with the guest over 2.4 Å from the site lies 0.89 eV lower, in rev-vdW-DF2 on the structures' mesh, and such structures weren't sought for themselves. The state at 2.3 Å isn't the lowest that was found. A structure with the guest over 2.4 Å from the site lies 1.17 eV lower, in rev-vdW-DF2 on the structures' mesh, and such structures weren't sought for themselves. The state at 4.3 Å may be a magnet, as its test with spin gave no usable energy.", "rev-vdW-DF2": -1.16, "BEEF-vdW": -1.2, "r²SCAN+rVV10": -1.3}, {"member": "Rh at 0.5 and 3.3 Å in MnP-type RhSi(011)", "note": "At 0.5 Å the guest lies 1.6 Å off the site, beside or over the vacancy, rather than in it. At 3.3 Å the guest lies 1.1 Å off the site, beside or over the vacancy, rather than in it.", "RPBE": -1.24, "r²SCAN+rVV10": -1.16}, {"member": "Ru at 0.0 and 3.9 Å in Ru(10-15)", "note": "At 0.0 Å the guest lies 2.1 Å off the site, beside or over the vacancy, rather than in it. At 3.9 Å the guest lies 1.0 Å off the site, beside or over the vacancy, rather than in it. The state at 0.8 Å isn't the lowest that was found. A structure with the guest over 2.4 Å from the site lies 0.78 eV lower, in rev-vdW-DF2 on the structures' mesh, and such structures weren't sought for themselves. The state at 2.3 Å isn't the lowest that was found. A structure with the guest over 2.4 Å from the site lies 1.97 eV lower, in rev-vdW-DF2 on the structures' mesh, and such structures weren't sought for themselves.", "rev-vdW-DF2": -3.47, "RPBE": -3.52, "BEEF-vdW": -3.48, "r²SCAN+rVV10": -3.51}, {"member": "Ru at 0.0 and 4.2 Å in Ru(0001)", "note": "At 0.0 Å the guest lies 2.1 Å off the site, beside or over the vacancy, rather than in it. At 4.2 Å the guest lies 1.0 Å off the site, beside or over the vacancy, rather than in it.", "rev-vdW-DF2": -2.81, "RPBE": -2.89, "BEEF-vdW": -2.88, "r²SCAN+rVV10": -2.83}, {"member": "Ru at 0.0 and 4.2 Å in RuAl(110)", "note": "At 0.0 Å the guest lies 1.5 Å off the site, beside or over the vacancy, rather than in it. At 4.2 Å the guest lies 1.1 Å off the site, beside or over the vacancy, rather than in it. The state at 0.0 Å isn't the lowest that was found. A structure with the guest over 2.4 Å from the site lies 0.28 eV lower, in rev-vdW-DF2 on the structures' mesh, and such structures weren't sought for themselves.", "rev-vdW-DF2": -2.61, "RPBE": -2.52, "BEEF-vdW": -2.55, "r²SCAN+rVV10": -2.72}, {"member": "Ru at 0.0 and 4.4 Å in Ru(10-11)", "note": "At 0.0 Å the guest lies 2.2 Å off the site, beside or over the vacancy, rather than in it. At 4.4 Å the guest lies 1.0 Å off the site, beside or over the vacancy, rather than in it. The state at 0.3 Å isn't the lowest that was found. A structure with the guest over 2.4 Å from the site lies 0.07 eV lower, in rev-vdW-DF2 on the structures' mesh, and such structures weren't sought for themselves. The state at 2.3 Å isn't the lowest that was found. A structure with the guest over 2.4 Å from the site lies 1.59 eV lower, in rev-vdW-DF2 on the structures' mesh, and such structures weren't sought for themselves.", "rev-vdW-DF2": -3.29, "RPBE": -3.25, "BEEF-vdW": -3.26, "r²SCAN+rVV10": -3.37}, {"member": "Ru at 0.0 and 4.6 Å in Ru(10-10)", "note": "At 0.0 Å the guest lies 2.1 Å off the site, beside or over the vacancy, rather than in it. At 4.6 Å the guest lies 1.0 Å off the site, beside or over the vacancy, rather than in it. The state at 0.0 Å isn't the lowest that was found. A structure with the guest over 2.4 Å from the site lies 0.15 eV lower, in rev-vdW-DF2 on the structures' mesh, and such structures weren't sought for themselves. The state at 0.7 Å isn't the lowest that was found. A structure with the guest over 2.4 Å from the site lies 0.14 eV lower, in rev-vdW-DF2 on the structures' mesh, and such structures weren't sought for themselves.", "rev-vdW-DF2": -3.0, "RPBE": -3.04, "BEEF-vdW": -3.03, "r²SCAN+rVV10": -3.01}, {"member": "Ru at 0.2 and 4.2 Å in CsCl-type RuSi(110)", "note": "At 0.2 Å the guest lies 2.1 Å off the site, beside or over the vacancy, rather than in it. At 4.2 Å the guest lies 1.1 Å off the site, beside or over the vacancy, rather than in it. The state at 2.2 Å isn't the lowest that was found.", "rev-vdW-DF2": -2.64, "RPBE": -2.78, "BEEF-vdW": -2.78, "r²SCAN+rVV10": -2.87}, {"member": "Ru at 1.3 and 4.3 Å in RuAl(100)", "note": "At 1.3 Å the guest lies 2.0 Å off the site, beside or over the vacancy, rather than in it. At 4.3 Å the guest lies 1.1 Å off the site, beside or over the vacancy, rather than in it.", "rev-vdW-DF2": -2.47, "RPBE": -2.53, "BEEF-vdW": -2.54, "r²SCAN+rVV10": -2.46}, {"member": "Sc at 0.0 and 4.8 Å in ScSi(010)", "note": "At 0.0 Å the guest lies 1.8 Å off the site, beside or over the vacancy, rather than in it. At 4.8 Å the guest lies 2.2 Å off the site, beside or over the vacancy, rather than in it. The state at 0.0 Å may be a magnet, as its test with spin gave no usable energy. The state at 0.0 Å isn't the lowest that was found. A structure with the guest over 2.4 Å from the site lies 0.86 eV lower, in rev-vdW-DF2 on the structures' mesh, and such structures weren't sought for themselves.", "rev-vdW-DF2": -1.08, "RPBE": -1.11, "BEEF-vdW": -1.12, "r²SCAN+rVV10": -1.06}, {"member": "Sc at 0.2 and 4.9 Å in Al₃Sc(111)", "note": "At 0.2 Å the guest lies 1.9 Å off the site, beside or over the vacancy, rather than in it. At 4.9 Å the guest lies 1.8 Å off the site, beside or over the vacancy, rather than in it. The state at 0.2 Å isn't the lowest that was found. A structure with one of the film's atoms moved by over 1.5 Å lies 0.11 eV lower, in rev-vdW-DF2 on the structures' mesh, and such structures weren't sought for themselves. The state at 2.6 Å isn't the lowest that was found. A structure with the guest over 2.4 Å from the site lies 0.12 eV lower, in rev-vdW-DF2 on the structures' mesh, and such structures weren't sought for themselves.", "rev-vdW-DF2": -1.24, "RPBE": -1.14, "BEEF-vdW": -1.32, "r²SCAN+rVV10": -1.34}, {"member": "Si at 0.0 and 3.2 Å in Mo₃Si(110)", "note": "At 0.0 Å the guest lies 0.8 Å off the site, beside or over the vacancy, rather than in it. At 3.2 Å the guest lies 1.1 Å off the site, beside or over the vacancy, rather than in it.", "rev-vdW-DF2": -2.43, "RPBE": -2.53, "BEEF-vdW": -2.65, "r²SCAN+rVV10": -2.6}, {"member": "Si at 0.0 and 3.8 Å in CoSi₂(110)", "note": "At 0.0 Å the guest lies 1.0 Å off the site, beside or over the vacancy, rather than in it. At 3.8 Å the guest lies 1.1 Å off the site, beside or over the vacancy, rather than in it. The state at 0.0 Å isn't the lowest that was found. A structure with the guest over 2.4 Å from the site lies 0.51 eV lower, in rev-vdW-DF2 on the structures' mesh, and such structures weren't sought for themselves. The state at 1.9 Å isn't the lowest that was found. A structure with the guest over 2.4 Å from the site lies 0.16 eV lower, in rev-vdW-DF2 on the structures' mesh, and such structures weren't sought for themselves.", "rev-vdW-DF2": -1.49, "RPBE": -1.62, "BEEF-vdW": -1.72, "r²SCAN+rVV10": -1.75}, {"member": "Si at 0.0 and 4.1 Å in NbSi₂(10-12)", "note": "At 0.0 Å the guest lies 1.7 Å off the site, beside or over the vacancy, rather than in it. At 4.1 Å the guest lies 1.2 Å off the site, beside or over the vacancy, rather than in it. The state at 1.9 Å isn't the lowest that was found. A structure with one of the film's atoms moved by over 1.5 Å lies 0.36 eV lower, in rev-vdW-DF2 on the structures' mesh, and such structures weren't sought for themselves.", "rev-vdW-DF2": -3.02, "RPBE": -3.21, "BEEF-vdW": -3.26, "r²SCAN+rVV10": -3.09}, {"member": "Si at 0.0 and 4.2 Å in CsCl-type RuSi(110)", "note": "At 0.0 Å the guest lies 1.7 Å off the site, beside or over the vacancy, rather than in it. At 4.2 Å the guest lies 1.6 Å off the site, beside or over the vacancy, rather than in it. The state at 0.0 Å isn't the lowest that was found. A structure with the guest over 2.4 Å from the site lies 0.23 eV lower, in rev-vdW-DF2 on the structures' mesh, and such structures weren't sought for themselves. The state at 2.1 Å isn't the lowest that was found. A structure with the guest over 2.4 Å from the site lies 2.30 eV lower, in rev-vdW-DF2 on the structures' mesh, and such structures weren't sought for themselves.", "rev-vdW-DF2": -1.3, "RPBE": -1.58, "BEEF-vdW": -1.64, "r²SCAN+rVV10": -1.43}, {"member": "Si at 0.0 and 4.2 Å in MnP-type RhSi(011)", "note": "At 0.0 Å the guest lies 0.9 Å off the site, beside or over the vacancy, rather than in it. At 4.2 Å the guest lies 1.0 Å off the site, beside or over the vacancy, rather than in it.", "rev-vdW-DF2": -1.6, "RPBE": -1.62, "BEEF-vdW": -1.61, "r²SCAN+rVV10": -1.62}, {"member": "Si at 0.0 and 4.2 Å in TaSi₂(10-12)", "note": "At 0.0 Å the guest lies 1.7 Å off the site, beside or over the vacancy, rather than in it. At 4.2 Å the guest lies 1.3 Å off the site, beside or over the vacancy, rather than in it.", "rev-vdW-DF2": -3.02, "RPBE": -3.2, "BEEF-vdW": -3.27, "r²SCAN+rVV10": -3.11}, {"member": "Si at 0.0 and 4.4 Å in C54-TiSi₂(111)", "note": "At 0.0 Å the guest lies 2.4 Å off the site, beside or over the vacancy, rather than in it. At 4.4 Å the guest lies 1.3 Å off the site, beside or over the vacancy, rather than in it.", "rev-vdW-DF2": -2.51, "RPBE": -2.6, "BEEF-vdW": -2.68, "r²SCAN+rVV10": -2.58}, {"member": "Si at 0.0 and 4.4 Å in CoSi(100)", "note": "At 0.0 Å the guest lies 1.3 Å off the site, beside or over the vacancy, rather than in it. At 4.4 Å the guest lies 1.2 Å off the site, beside or over the vacancy, rather than in it. The clean slab may be a magnet, as its test with spin gave no usable energy.", "rev-vdW-DF2": -1.76, "RPBE": -1.93, "BEEF-vdW": -1.98, "r²SCAN+rVV10": -1.83}, {"member": "Si at 0.0 and 4.4 Å in tetragonal MoSi₂(112)", "note": "At 0.0 Å the guest lies 2.0 Å off the site, beside or over the vacancy, rather than in it. At 4.4 Å the guest lies 1.7 Å off the site, beside or over the vacancy, rather than in it. The state at 2.5 Å isn't the lowest that was found. A structure with one of the film's atoms moved by over 1.5 Å lies 2.54 eV lower, in rev-vdW-DF2 on the structures' mesh, and such structures weren't sought for themselves.", "rev-vdW-DF2": -3.32, "RPBE": -3.55, "BEEF-vdW": -3.57, "r²SCAN+rVV10": -3.51}, {"member": "Si at 0.0 and 4.4 Å in tetragonal WSi₂(112)", "note": "At 0.0 Å the guest lies 1.9 Å off the site, beside or over the vacancy, rather than in it. At 4.4 Å the guest lies 1.7 Å off the site, beside or over the vacancy, rather than in it. The state at 2.5 Å isn't the lowest that was found. A structure with one of the film's atoms moved by over 1.5 Å lies 2.66 eV lower, in rev-vdW-DF2 on the structures' mesh, and such structures weren't sought for themselves.", "rev-vdW-DF2": -3.37, "RPBE": -3.61, "BEEF-vdW": -3.64, "r²SCAN+rVV10": -3.6}, {"member": "Si at 0.0 and 4.5 Å in IrSi(011)", "note": "At 0.0 Å the guest lies 1.7 Å off the site, beside or over the vacancy, rather than in it. The state at 0.0 Å has a whole plane of the film shifted sideways by 0.3 Å, so its energy may depend on the slab's size. The state at 1.5 Å isn't the lowest that was found. A structure with the guest over 2.4 Å from the site lies 0.11 eV lower, in rev-vdW-DF2 on the structures' mesh, and such structures weren't sought for themselves.", "rev-vdW-DF2": -1.83, "RPBE": -2.08, "BEEF-vdW": -2.04, "r²SCAN+rVV10": -2.01}, {"member": "Si at 0.0 and 4.5 Å in hexagonal MoSi₂(10-11)", "note": "At 0.0 Å the guest lies 2.4 Å off the site, beside or over the vacancy, rather than in it. At 4.5 Å the guest lies 1.1 Å off the site, beside or over the vacancy, rather than in it. The state at 0.0 Å isn't the lowest that was found. A structure with the guest over 2.4 Å from the site lies 0.04 eV lower, in rev-vdW-DF2 on the structures' mesh, and such structures weren't sought for themselves. The state at 0.6 Å isn't the lowest that was found. A structure with the guest over 2.4 Å from the site lies 0.05 eV lower, in rev-vdW-DF2 on the structures' mesh, and such structures weren't sought for themselves. The state at 2.7 Å isn't the lowest that was found. A structure with the guest over 2.4 Å from the site lies 0.87 eV lower, in rev-vdW-DF2 on the structures' mesh, and such structures weren't sought for themselves.", "rev-vdW-DF2": -2.56, "RPBE": -2.89, "BEEF-vdW": -2.87, "r²SCAN+rVV10": -2.79}, {"member": "Si at 0.0 and 4.5 Å in tetragonal MoSi₂(110)", "note": "At 0.0 Å the guest lies 1.7 Å off the site, beside or over the vacancy, rather than in it.", "rev-vdW-DF2": -3.41, "RPBE": -3.68, "BEEF-vdW": -3.76, "r²SCAN+rVV10": -3.88}, {"member": "Si at 0.0 and 4.6 Å in C54-TiSi₂(131)", "note": "At 0.0 Å the guest lies 1.9 Å off the site, beside or over the vacancy, rather than in it. At 4.6 Å the guest lies 1.3 Å off the site, beside or over the vacancy, rather than in it.", "rev-vdW-DF2": -3.04, "RPBE": -3.21, "BEEF-vdW": -3.3, "r²SCAN+rVV10": -3.13}, {"member": "Si at 0.0 and 4.6 Å in NiSi₂(111)", "note": "At 0.0 Å the guest lies 1.0 Å off the site, beside or over the vacancy, rather than in it. At 4.6 Å the guest lies 1.2 Å off the site, beside or over the vacancy, rather than in it. The state at 1.4 Å isn't the lowest that was found. A structure with the guest over 2.4 Å from the site lies 0.28 eV lower, in rev-vdW-DF2 on the structures' mesh, and such structures weren't sought for themselves.", "rev-vdW-DF2": -0.44, "BEEF-vdW": -0.54}, {"member": "Si at 0.0 and 4.9 Å in NiSi(111)", "note": "At 0.0 Å the guest lies 2.3 Å off the site, beside or over the vacancy, rather than in it. At 4.9 Å the guest lies 1.0 Å off the site, beside or over the vacancy, rather than in it. The state at 2.5 Å has a whole plane of the film shifted sideways by 0.4 Å, so its energy may depend on the slab's size. The state at 2.5 Å isn't the lowest that was found. A structure with the guest over 2.4 Å from the site lies 1.63 eV lower, in rev-vdW-DF2 on the structures' mesh, and such structures weren't sought for themselves. The state at 4.9 Å has a whole plane of the film shifted sideways by 0.3 Å, so its energy may depend on the slab's size.", "rev-vdW-DF2": -2.56, "RPBE": -2.66, "BEEF-vdW": -2.61, "r²SCAN+rVV10": -2.69}, {"member": "Si at 0.0 and 5.0 Å in NiSi(010)", "note": "At 0.0 Å the guest lies 2.2 Å off the site, beside or over the vacancy, rather than in it. At 5.0 Å the guest lies 0.8 Å off the site, beside or over the vacancy, rather than in it. The state at 0.0 Å has one of the film's atoms 1.3 Å off its site, so its energy includes that rearrangement.", "rev-vdW-DF2": -2.21, "RPBE": -2.34, "BEEF-vdW": -2.34, "r²SCAN+rVV10": -2.43}, {"member": "Si at 0.0 and 5.0 Å in TiSi(210)", "rev-vdW-DF2": -0.79, "r²SCAN+rVV10": -0.81}, {"member": "Si at 0.0 and 5.1 Å in PtSi(011)", "note": "At 0.0 Å the guest lies 1.5 Å off the site, beside or over the vacancy, rather than in it. At 5.1 Å the guest lies 1.3 Å off the site, beside or over the vacancy, rather than in it. The state at 0.0 Å has one of the film's atoms 1.4 Å off its site, so its energy includes that rearrangement. The state at 0.0 Å isn't the lowest that was found. A structure with the guest over 2.4 Å from the site lies 0.99 eV lower, in rev-vdW-DF2 on the structures' mesh, and such structures weren't sought for themselves. The state at 3.1 Å has a whole plane of the film shifted sideways by 0.3 Å, so its energy may depend on the slab's size.", "rev-vdW-DF2": -1.5, "RPBE": -1.72, "BEEF-vdW": -1.65, "r²SCAN+rVV10": -1.65}, {"member": "Si at 0.0 and 5.1 Å in Ti₅Si₃(0001)", "note": "At 5.1 Å the guest lies 1.0 Å off the site, beside or over the vacancy, rather than in it. The state at 0.0 Å isn't the lowest that was found. A structure with the guest over 2.4 Å from the site lies 0.44 eV lower, in rev-vdW-DF2 on the structures' mesh, and such structures weren't sought for themselves.", "rev-vdW-DF2": -2.56, "RPBE": -2.46, "BEEF-vdW": -2.61, "r²SCAN+rVV10": -2.64}, {"member": "Si at 0.0 and 5.4 Å in C49-TiSi₂(021)", "note": "At 0.0 Å the guest lies 2.1 Å off the site, beside or over the vacancy, rather than in it.", "rev-vdW-DF2": -2.65, "RPBE": -2.75, "BEEF-vdW": -2.82, "r²SCAN+rVV10": -2.81}, {"member": "Si at 0.0 and 5.6 Å in ZrSi₂(021)", "note": "At 0.0 Å the guest lies 2.2 Å off the site, beside or over the vacancy, rather than in it.", "rev-vdW-DF2": -2.28, "RPBE": -2.35, "BEEF-vdW": -2.37, "r²SCAN+rVV10": -2.35}, {"member": "Si at 0.0 and 6.1 Å in CoSi₂(111)", "note": "At 0.0 Å the guest lies 0.9 Å off the site, beside or over the vacancy, rather than in it. At 6.1 Å the guest lies 1.1 Å off the site, beside or over the vacancy, rather than in it. The state at 1.5 Å isn't the lowest that was found. A structure with the guest over 2.4 Å from the site lies 1.65 eV lower, in rev-vdW-DF2 on the structures' mesh, and such structures weren't sought for themselves. The state at 4.5 Å isn't the lowest that was found. A structure with whole planes of the film slid sideways lies 0.51 eV lower, in rev-vdW-DF2 on the structures' mesh, and such structures weren't sought for themselves. The state at 6.1 Å isn't the lowest that was found. A structure with whole planes of the film slid sideways lies 0.51 eV lower, in rev-vdW-DF2 on the structures' mesh, and such structures weren't sought for themselves.", "rev-vdW-DF2": -1.28, "RPBE": -1.41, "BEEF-vdW": -1.4, "r²SCAN+rVV10": -1.6}, {"member": "Si at 0.4 and 5.4 Å in ScSi(010)", "note": "At 0.4 Å the guest lies 1.7 Å off the site, beside or over the vacancy, rather than in it. At 5.4 Å the guest lies 1.1 Å off the site, beside or over the vacancy, rather than in it. The state at 0.4 Å isn't the lowest that was found. A structure with one of the film's atoms moved by over 1.5 Å lies 0.17 eV lower, in rev-vdW-DF2 on the structures' mesh, and such structures weren't sought for themselves.", "BEEF-vdW": -0.7}, {"member": "Si at 0.6 and 3.5 Å in δ-Ni₂Si(100)", "note": "The clean slab may be a magnet, as its test with spin gave no usable energy.", "rev-vdW-DF2": -1.74, "RPBE": -1.72, "BEEF-vdW": -1.77, "r²SCAN+rVV10": -1.92}, {"member": "Ta at 0.0 and 4.6 Å in Ta(110)", "note": "At 0.0 Å the guest lies 1.7 Å off the site, beside or over the vacancy, rather than in it. At 4.6 Å the guest lies 1.5 Å off the site, beside or over the vacancy, rather than in it. The state at 0.0 Å isn't the lowest that was found. A structure with the guest over 2.4 Å from the site lies 0.38 eV lower, in rev-vdW-DF2 on the structures' mesh, and such structures weren't sought for themselves.", "rev-vdW-DF2": -1.7, "RPBE": -1.87, "BEEF-vdW": -1.97, "r²SCAN+rVV10": -1.84}, {"member": "Ta at 0.6 and 3.7 Å in ε-TaN(10-11)", "note": "At 0.6 Å the guest lies 1.7 Å off the site, beside or over the vacancy, rather than in it. At 3.7 Å the guest lies 1.9 Å off the site, beside or over the vacancy, rather than in it. The state at 0.6 Å isn't the lowest that was found. A structure with the guest over 2.4 Å from the site lies 1.60 eV lower, in rev-vdW-DF2 on the structures' mesh, and such structures weren't sought for themselves. The state at 0.9 Å has one of the film's atoms 1.2 Å off its site, so its energy includes that rearrangement. The state at 0.9 Å isn't the lowest that was found. A structure with the guest over 2.4 Å from the site lies 2.32 eV lower, in rev-vdW-DF2 on the structures' mesh, and such structures weren't sought for themselves. The state at 3.3 Å isn't the lowest that was found. A structure with the guest over 2.4 Å from the site lies 1.58 eV lower, in rev-vdW-DF2 on the structures' mesh, and such structures weren't sought for themselves. The state at 3.7 Å isn't the lowest that was found. A structure with one of the film's atoms moved by over 1.5 Å lies 1.37 eV lower, in rev-vdW-DF2 on the structures' mesh, and such structures weren't sought for themselves.", "rev-vdW-DF2": -2.57, "RPBE": -2.38, "BEEF-vdW": -2.48, "r²SCAN+rVV10": -2.64}, {"member": "Ta at 0.8 and 4.2 Å in TaSi₂(10-12)", "note": "At 0.8 Å the guest lies 1.3 Å off the site, beside or over the vacancy, rather than in it. At 4.2 Å the guest lies 1.6 Å off the site, beside or over the vacancy, rather than in it. The state at 0.8 Å has one of the film's atoms 1.3 Å off its site, so its energy includes that rearrangement. The state at 0.8 Å isn't the lowest that was found. A structure with one of the film's atoms moved by over 1.5 Å lies 0.29 eV lower, in rev-vdW-DF2 on the structures' mesh, and such structures weren't sought for themselves. The state at 1.2 Å isn't the lowest that was found. A structure with the guest over 2.4 Å from the site lies 0.57 eV lower, in rev-vdW-DF2 on the structures' mesh, and such structures weren't sought for themselves.", "rev-vdW-DF2": -2.27, "RPBE": -2.33, "BEEF-vdW": -2.51, "r²SCAN+rVV10": -2.37}, {"member": "Ta at 1.3 and 4.0 Å in Al₃Ta(110)", "note": "At 1.3 Å the guest lies 1.9 Å off the site, beside or over the vacancy, rather than in it. At 4.0 Å the guest lies 1.6 Å off the site, beside or over the vacancy, rather than in it. The state at 1.3 Å isn't the lowest that was found. A structure with the guest over 2.4 Å from the site lies 0.29 eV lower, in rev-vdW-DF2 on the structures' mesh, and such structures weren't sought for themselves.", "rev-vdW-DF2": -0.21, "RPBE": -0.18, "BEEF-vdW": -0.31}, {"member": "Ti at 0.0 and 4.5 Å in Ti(0001)", "note": "At 0.0 Å the guest lies 1.9 Å off the site, beside or over the vacancy, rather than in it. At 4.5 Å the guest lies 2.0 Å off the site, beside or over the vacancy, rather than in it. The clean slab is 0.02 eV lower with spin in rev-vdW-DF2, with a moment of 5.1 μB. Every method's energy includes that gain, and the structure wasn't relaxed with it. The state at 0.0 Å isn't the lowest that was found. A structure with the guest over 2.4 Å from the site lies 0.18 eV lower, in rev-vdW-DF2 on the structures' mesh, and such structures weren't sought for themselves. The state at 2.2 Å has a whole plane of the film shifted sideways by 0.3 Å, so its energy may depend on the slab's size. The state at 2.2 Å isn't the lowest that was found. A structure with one of the film's atoms moved by over 1.5 Å lies 1.53 eV lower, in rev-vdW-DF2 on the structures' mesh, and such structures weren't sought for themselves.", "rev-vdW-DF2": -1.0, "RPBE": -1.05, "BEEF-vdW": -1.14, "r²SCAN+rVV10": -1.27}, {"member": "Ti at 0.0 and 4.6 Å in C54-TiSi₂(131)", "note": "At 0.0 Å the guest lies 1.4 Å off the site, beside or over the vacancy, rather than in it. At 4.6 Å the guest lies 1.4 Å off the site, beside or over the vacancy, rather than in it. The state at 0.0 Å isn't the lowest that was found. A structure with the guest over 2.4 Å from the site lies 0.49 eV lower, in rev-vdW-DF2 on the structures' mesh, and such structures weren't sought for themselves. The state at 0.6 Å isn't the lowest that was found. A structure with the guest over 2.4 Å from the site lies 0.35 eV lower, in rev-vdW-DF2 on the structures' mesh, and such structures weren't sought for themselves.", "rev-vdW-DF2": -2.8, "RPBE": -2.74, "BEEF-vdW": -2.92, "r²SCAN+rVV10": -2.93}, {"member": "Ti at 0.2 and 5.1 Å in Ti₅Si₃(0001)", "note": "At 0.2 Å the guest lies 2.3 Å off the site, beside or over the vacancy, rather than in it. At 5.1 Å the guest lies 2.4 Å off the site, beside or over the vacancy, rather than in it. The state at 1.1 Å has a whole plane of the film shifted sideways by 0.3 Å, so its energy may depend on the slab's size. The state at 1.1 Å isn't the lowest that was found. A structure with the guest over 2.4 Å from the site lies 1.99 eV lower, in rev-vdW-DF2 on the structures' mesh, and such structures weren't sought for themselves. The state at 5.1 Å isn't the lowest that was found. A structure with the guest over 2.4 Å from the site lies 0.12 eV lower, in rev-vdW-DF2 on the structures' mesh, and such structures weren't sought for themselves.", "rev-vdW-DF2": -1.69, "RPBE": -1.58, "BEEF-vdW": -1.74, "r²SCAN+rVV10": -1.78}, {"member": "Ti at 0.4 and 5.1 Å in TiSi(210)", "note": "At 0.4 Å the guest lies 2.1 Å off the site, beside or over the vacancy, rather than in it. At 5.1 Å the guest lies 1.7 Å off the site, beside or over the vacancy, rather than in it. The state at 0.4 Å isn't the lowest that was found. A structure with the guest over 2.4 Å from the site lies 1.02 eV lower, in rev-vdW-DF2 on the structures' mesh, and such structures weren't sought for themselves. The state at 0.8 Å isn't the lowest that was found. A structure with the guest over 2.4 Å from the site lies 1.02 eV lower, in rev-vdW-DF2 on the structures' mesh, and such structures weren't sought for themselves.", "rev-vdW-DF2": -1.48, "RPBE": -1.62, "BEEF-vdW": -1.64, "r²SCAN+rVV10": -1.51}, {"member": "Ti at 1.0 and 4.5 Å in C49-TiSi₂(021)", "note": "At 1.0 Å the guest lies 2.4 Å off the site, beside or over the vacancy, rather than in it. At 4.5 Å the guest lies 1.3 Å off the site, beside or over the vacancy, rather than in it.", "rev-vdW-DF2": -1.56, "RPBE": -1.57, "BEEF-vdW": -1.73, "r²SCAN+rVV10": -1.55}, {"member": "Ti at 1.0 and 4.7 Å in C54-TiSi₂(111)", "note": "At 1.0 Å the guest lies 2.1 Å off the site, beside or over the vacancy, rather than in it. At 4.7 Å the guest lies 1.6 Å off the site, beside or over the vacancy, rather than in it. The state at 1.8 Å isn't the lowest that was found. A structure with the guest over 2.4 Å from the site lies 1.12 eV lower, in rev-vdW-DF2 on the structures' mesh, and such structures weren't sought for themselves.", "rev-vdW-DF2": -2.21, "RPBE": -2.24, "BEEF-vdW": -2.4, "r²SCAN+rVV10": -2.27}, {"member": "Ti at 1.3 and 4.0 Å in Al₃Ti(110)", "note": "At 1.3 Å the guest lies 1.8 Å off the site, beside or over the vacancy, rather than in it. At 4.0 Å the guest lies 1.9 Å off the site, beside or over the vacancy, rather than in it. The state at 1.3 Å isn't the lowest that was found. A structure with the guest over 2.4 Å from the site lies 0.13 eV lower, in rev-vdW-DF2 on the structures' mesh, and such structures weren't sought for themselves.", "rev-vdW-DF2": -0.56, "RPBE": -0.56, "BEEF-vdW": -0.69, "r²SCAN+rVV10": -0.56}, {"member": "Ti at 1.3 and 4.2 Å in γ-TiAl(110)", "note": "At 1.3 Å the guest lies 1.9 Å off the site, beside or over the vacancy, rather than in it. At 4.2 Å the guest lies 1.9 Å off the site, beside or over the vacancy, rather than in it.", "rev-vdW-DF2": -0.54, "RPBE": -0.64, "BEEF-vdW": -0.73, "r²SCAN+rVV10": -0.56}, {"member": "W at 0.0 and 4.6 Å in W(100)", "note": "At 0.0 Å the guest lies 1.7 Å off the site, beside or over the vacancy, rather than in it. At 4.6 Å the guest lies 1.4 Å off the site, beside or over the vacancy, rather than in it. The state at 0.0 Å isn't the lowest that was found. A structure with the guest over 2.4 Å from the site lies 0.83 eV lower, in rev-vdW-DF2 on the structures' mesh, and such structures weren't sought for themselves. The state at 1.5 Å isn't the lowest that was found. A structure with one of the film's atoms moved by over 1.5 Å lies 2.32 eV lower, in rev-vdW-DF2 on the structures' mesh, and such structures weren't sought for themselves.", "rev-vdW-DF2": -4.13, "RPBE": -4.25, "BEEF-vdW": -4.37, "r²SCAN+rVV10": -4.42}, {"member": "W at 1.2 and 5.1 Å in tetragonal WSi₂(112)", "note": "At 1.2 Å the guest lies 1.7 Å off the site, beside or over the vacancy, rather than in it. At 5.1 Å the guest lies 1.2 Å off the site, beside or over the vacancy, rather than in it. The state at 1.2 Å isn't the lowest that was found. A structure with the guest over 2.4 Å from the site lies 0.57 eV lower, in rev-vdW-DF2 on the structures' mesh, and such structures weren't sought for themselves.", "rev-vdW-DF2": -1.56, "RPBE": -1.53, "BEEF-vdW": -1.69, "r²SCAN+rVV10": -1.59}, {"member": "Zr at 1.1 and 4.6 Å in ZrSi₂(021)", "note": "At 1.1 Å the guest lies 1.7 Å off the site, beside or over the vacancy, rather than in it. At 4.6 Å the guest lies 1.6 Å off the site, beside or over the vacancy, rather than in it. The state at 1.1 Å isn't the lowest that was found. A structure with the guest over 2.4 Å from the site lies 1.00 eV lower, in rev-vdW-DF2 on the structures' mesh, and such structures weren't sought for themselves.", "rev-vdW-DF2": -0.8, "RPBE": -0.82, "BEEF-vdW": -0.91}]}]}